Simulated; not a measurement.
{"series": "XPS shifts: single H atoms in oxygen vacancies in amorphous In–Ga–Zn oxide (In:Ga:Zn = 2:1:1)", "what_changes": "the site", "about": "These values are gathered from the members' own records, and the series may have further members that aren't given here. A pair of members is compared in the methods that have both. The methods disagree on it if two put it in opposite orders, each by more than any stated margin, and it's otherwise too close to tell if one is within that margin. Signs are counted likewise. A percentage is null where the mean size is within the margin. Agreement between methods doesn't show that they're right.", "quantities": [{"quantity": "the change from the perfect film in the mean initial-state shift of the O within 4 Å of the defect at charge −1 (with two electrons trapped on metals), in eV", "methods_and_checks": ["Plane-wave PAW DFT in VASP 6.6.1, with the potentials In_d, Ga_d_GW, Zn, O and H, at 450 eV, in a periodic amorphous cell of about 72 metal atoms, made self-consistent at the one k-point (¼, ¼, ¼). Each run begins with a rough one in PBEsol, which in a charged cell gives a BRMIX warning, as it starts from neutral atoms. Every run is a single point at a structure that r²SCAN relaxed in our DFT code, in a cell that a learned potential had quenched. A defect's structure is a minimum from a search about one site. It needn't be the lowest there, nor its charge the stable one. The cell has one defect for about 100 O, and a uniform background cancels any charge. Its O are matched to the perfect film's by the least movement, which also names any vacant site, and a distance from the defect is from the nearest of that site and its H. r²SCAN and LAK are meta-GGAs, and HSE06 is a screened hybrid. A shift is a core electron's binding energy, as XPS sees it, less its element's mean in the perfect cell. An initial-state shift has no hole, and is that of the depth of r²SCAN's 1s level, for the metals too. A shift with the hole comes from the cost in total energy of taking an electron from one atom's O 1s, In 3d, Ga 2p or Zn 2p shell and out of the cell, while the valence electrons relax, without spin, and the atoms and the other core electrons are held. That cost less the 1s level's depth is set against its mean over eight O, or two atoms of that metal, drawn at random from the perfect cell, and the difference is added to the initial-state shift. A defect's cell is aligned with the perfect one on the levels of the half of the atoms that lie furthest from the defect. The atoms described are any hydroxyl's O, the nearest metal to any H on metal and, where electrons are trapped, the nearby metal or pair of metals whose spheres gain most s electrons in r²SCAN. Beside an H, those must also match the metals that hold the electrons in our DFT code. If that leaves no O or no metal, the most changed one is added, which is that within 4 Å whose 1s level the defect moves most, up or down. In, Ga and Zn count as bonded to O within 2.65, 2.35 and 2.5 Å, and to H within 2.45, 2.2 and 2.25, and H to O within 1.3. An initial-state shift can have the wrong sign beside a defect: in our first 450 or so defects, r²SCAN's hole added 0.4 to 1.0 eV at a hydroxyl, and took 0.3 to 1.0 eV from a metal with trapped electrons, 0.2 ± 0.1 from a hydride's metal and 0.1 ± 0.2 from an O beside a vacancy. Beside a charged defect that was alone, with no free carriers, the shifts would be roughly 0.2 eV higher for each positive charge and lower for each negative one, which can be 100% of them, and that isn't added. The few drawn atoms leave the zero of the shifts with a hole unsure by about 0.04 eV, or 8% of a shift of 0.5 eV. In five defects' cells, a cutoff of 600 eV or four k-points moved r²SCAN's shifts by at most 0.01 eV, or 2% of their mean size. Between gases, such shifts were within about 5% of those of PySCF with all electrons, though each metal had only two or three gases. No larger cell was tried, and no second code has repeated a film. Against hydroxyls' measured O 1s shifts in eight crystalline hydroxides and oxyhydroxides, r²SCAN's were 14% (0.16 eV) off on average, mostly too small, which passes our bar of 25%. LAK's and HSE06's were 12% off. In amorphous InGaZnO₄, ZnGa₂O₄ and ZnAl₂O₄, seven separations of O 1s from a metal's line, less the same in that metal's own oxide, were 92% (0.23 eV) off in r²SCAN, which misses that bar, though the sources themselves scatter by 0.1 to 0.3 eV. The shifts of metal–metal bonds in GaSe and InSe had the right sign and were 33% too small, but are too few for a test. No shift at a vacancy or a hydride was checked."], "members": [{"member": "cell 1, site 106", "note": "Its form is shallow in r²SCAN, and may ionise in a larger cell. Its form lies over another that a wider search found at its site. Its form is of a sort that in HSE06 is almost never as stable as charge +1, except in Ga-rich films with no In.", "r²SCAN": 0.05}, {"member": "cell 1, site 144", "note": "Its form is shallow in r²SCAN, and may ionise in a larger cell. Its form is of a sort that in HSE06 is almost never as stable as charge +1, except in Ga-rich films with no In.", "r²SCAN": -0.01}, {"member": "cell 1, site 74", "note": "Its form is shallow in r²SCAN, and may ionise in a larger cell. Its form leaves a lasting rearrangement of the film. Its form lies over another that a wider search found at its site. Its form is of a sort that in HSE06 is almost never as stable as charge +1, except in Ga-rich films with no In.", "r²SCAN": 0.06}, {"member": "cell 2, site 107", "note": "Its form lies over another that a wider search found at its site. Its form is of a sort that in HSE06 is almost never as stable as charge +1, except in Ga-rich films with no In.", "r²SCAN": -0.05}, {"member": "cell 2, site 107, from a later search", "note": "Its form is shallow in r²SCAN, and may ionise in a larger cell. Its form lies over another that a wider search found at its site. Its form is of a sort that in HSE06 is almost never as stable as charge +1, except in Ga-rich films with no In.", "r²SCAN": -0.14}, {"member": "cell 2, site 152", "note": "Its form is shallow in r²SCAN, and may ionise in a larger cell. Its form leaves a lasting rearrangement of the film. Its form lies over another that a wider search found at its site. Its form is of a sort that in HSE06 is almost never as stable as charge +1, except in Ga-rich films with no In.", "r²SCAN": 0.08}, {"member": "cell 2, site 152, from a later search", "note": "Its form is shallow in r²SCAN, and may ionise in a larger cell. Its form lies over another that a wider search found at its site. Its form is of a sort that in HSE06 is almost never as stable as charge +1, except in Ga-rich films with no In.", "r²SCAN": -0.01}, {"member": "cell 2, site 155", "note": "Its form is shallow in r²SCAN, and may ionise in a larger cell. Its form lies over another that a wider search found at its site. Its form is of a sort that in HSE06 is almost never as stable as charge +1, except in Ga-rich films with no In.", "r²SCAN": -0.08}, {"member": "cell 3, site 115", "note": "Its form is shallow in r²SCAN, and may ionise in a larger cell. Its form leaves a lasting rearrangement of the film. Its form is of a sort that in HSE06 is almost never as stable as charge +1, except in Ga-rich films with no In.", "r²SCAN": -0.15}, {"member": "cell 3, site 140", "note": "Its form is shallow in r²SCAN, and may ionise in a larger cell. Its form lies over another that a wider search found at its site. Its form is of a sort that in HSE06 is almost never as stable as charge +1, except in Ga-rich films with no In. Its form relaxes to another structure in HSE06.", "r²SCAN": -0.11}, {"member": "cell 3, site 140, from a later search", "note": "Its form is shallow in r²SCAN, and may ionise in a larger cell. Its form is of a sort that in HSE06 is almost never as stable as charge +1, except in Ga-rich films with no In.", "r²SCAN": -0.13}, {"member": "cell 3, site 146", "note": "Its form leaves a lasting rearrangement of the film. Its form lies over another that a wider search found at its site. Its form is of a sort that in HSE06 is almost never as stable as charge +1, except in Ga-rich films with no In.", "r²SCAN": -0.17}, {"member": "cell 3, site 146, from a later search", "note": "Its form is shallow in r²SCAN, and may ionise in a larger cell. Its form lies over another that a wider search found at its site. Its form is of a sort that in HSE06 is almost never as stable as charge +1, except in Ga-rich films with no In. Its form relaxes to another structure in HSE06.", "r²SCAN": -0.14}, {"member": "cell 4, site 132", "note": "Its form is shallow in r²SCAN, and may ionise in a larger cell. Its form lies over another that a wider search found at its site. Its form is of a sort that in HSE06 is almost never as stable as charge +1, except in Ga-rich films with no In.", "r²SCAN": -0.07}, {"member": "cell 4, site 132, from a later search", "note": "Its form lies over another that a wider search found at its site. Its form is of a sort that in HSE06 is almost never as stable as charge +1, except in Ga-rich films with no In.", "r²SCAN": -0.09}, {"member": "cell 4, site 151", "note": "Its form is shallow in r²SCAN, and may ionise in a larger cell. Its form is of a sort that in HSE06 is almost never as stable as charge +1, except in Ga-rich films with no In.", "r²SCAN": 0.05}, {"member": "cell 4, site 79", "note": "Its form is shallow in r²SCAN, and may ionise in a larger cell. Its form lies over another that a wider search found at its site. Its form is of a sort that in HSE06 is almost never as stable as charge +1, except in Ga-rich films with no In.", "r²SCAN": -0.08}, {"member": "cell 4, site 79, from a later search", "note": "Its form is shallow in r²SCAN, and may ionise in a larger cell. Its form is of a sort that in HSE06 is almost never as stable as charge +1, except in Ga-rich films with no In.", "r²SCAN": -0.06}, {"member": "cell 5, site 146", "note": "Its form is shallow in r²SCAN, and may ionise in a larger cell. Its form leaves a lasting rearrangement of the film. Its form lies over another that a wider search found at its site. Its form is of a sort that in HSE06 is almost never as stable as charge +1, except in Ga-rich films with no In.", "r²SCAN": -0.07}, {"member": "cell 5, site 146, from a later search", "note": "Its form is shallow in r²SCAN, and may ionise in a larger cell. Its form is of a sort that in HSE06 is almost never as stable as charge +1, except in Ga-rich films with no In.", "r²SCAN": -0.14}, {"member": "cell 5, site 77", "note": "Its form is shallow in r²SCAN, and may ionise in a larger cell. Its form lies over another that a wider search found at its site. Its form is of a sort that in HSE06 is almost never as stable as charge +1, except in Ga-rich films with no In.", "r²SCAN": 0.0}, {"member": "cell 5, site 77, from a later search", "note": "Its form lies over another that a wider search found at its site. Its form is of a sort that in HSE06 is almost never as stable as charge +1, except in Ga-rich films with no In.", "r²SCAN": -0.02}, {"member": "cell 5, site 92", "note": "Its form is shallow in r²SCAN, and may ionise in a larger cell. Its form leaves a lasting rearrangement of the film. Its form is of a sort that in HSE06 is almost never as stable as charge +1, except in Ga-rich films with no In.", "r²SCAN": -0.24}, {"member": "cell 6, site 131", "note": "Its form is shallow in r²SCAN, and may ionise in a larger cell. Its form is of a sort that in HSE06 is almost never as stable as charge +1, except in Ga-rich films with no In.", "r²SCAN": -0.11}, {"member": "cell 6, site 140", "note": "Its form is shallow in r²SCAN, and may ionise in a larger cell. Its form lies over another that a wider search found at its site. Its form is of a sort that in HSE06 is almost never as stable as charge +1, except in Ga-rich films with no In.", "r²SCAN": -0.07}, {"member": "cell 6, site 140, from a later search", "note": "Its form is of a sort that in HSE06 is almost never as stable as charge +1, except in Ga-rich films with no In.", "r²SCAN": -0.12}, {"member": "cell 6, site 99", "note": "Its form is of a sort that in HSE06 is almost never as stable as charge +1, except in Ga-rich films with no In.", "r²SCAN": -0.09}, {"member": "cell 7, site 149", "note": "Its form is shallow in r²SCAN, and may ionise in a larger cell. Its form lies over another that a wider search found at its site. Its form is of a sort that in HSE06 is almost never as stable as charge +1, except in Ga-rich films with no In.", "r²SCAN": 0.17}, {"member": "cell 7, site 160", "note": "Its form lies over another that a wider search found at its site. Its form is of a sort that in HSE06 is almost never as stable as charge +1, except in Ga-rich films with no In. Its form relaxes to another structure in HSE06.", "r²SCAN": 0.0}, {"member": "cell 7, site 90", "note": "Its form is shallow in r²SCAN, and may ionise in a larger cell. Its form is of a sort that in HSE06 is almost never as stable as charge +1, except in Ga-rich films with no In.", "r²SCAN": 0.0}, {"member": "cell 8, site 126", "note": "Its form is shallow in r²SCAN, and may ionise in a larger cell. Its form lies over another that a wider search found at its site. Its form is of a sort that in HSE06 is almost never as stable as charge +1, except in Ga-rich films with no In.", "r²SCAN": 0.05}, {"member": "cell 8, site 126, from a later search", "note": "Its form is of a sort that in HSE06 is almost never as stable as charge +1, except in Ga-rich films with no In.", "r²SCAN": -0.1}, {"member": "cell 8, site 147", "note": "Its form is shallow in r²SCAN, and may ionise in a larger cell. Its form lies over another that a wider search found at its site. Its form is of a sort that in HSE06 is almost never as stable as charge +1, except in Ga-rich films with no In.", "r²SCAN": -0.13}, {"member": "cell 8, site 152", "note": "Its form is shallow in r²SCAN, and may ionise in a larger cell. Its form is of a sort that in HSE06 is almost never as stable as charge +1, except in Ga-rich films with no In.", "r²SCAN": 0.0}]}, {"quantity": "the change from the perfect film in the number of the cell's O with an initial-state shift of over +0.8 eV at charge −1 (with two electrons trapped on metals)", "methods_and_checks": ["Plane-wave PAW DFT in VASP 6.6.1, with the potentials In_d, Ga_d_GW, Zn, O and H, at 450 eV, in a periodic amorphous cell of about 72 metal atoms, made self-consistent at the one k-point (¼, ¼, ¼). Each run begins with a rough one in PBEsol, which in a charged cell gives a BRMIX warning, as it starts from neutral atoms. Every run is a single point at a structure that r²SCAN relaxed in our DFT code, in a cell that a learned potential had quenched. A defect's structure is a minimum from a search about one site. It needn't be the lowest there, nor its charge the stable one. The cell has one defect for about 100 O, and a uniform background cancels any charge. Its O are matched to the perfect film's by the least movement, which also names any vacant site, and a distance from the defect is from the nearest of that site and its H. r²SCAN and LAK are meta-GGAs, and HSE06 is a screened hybrid. A shift is a core electron's binding energy, as XPS sees it, less its element's mean in the perfect cell. An initial-state shift has no hole, and is that of the depth of r²SCAN's 1s level, for the metals too. A shift with the hole comes from the cost in total energy of taking an electron from one atom's O 1s, In 3d, Ga 2p or Zn 2p shell and out of the cell, while the valence electrons relax, without spin, and the atoms and the other core electrons are held. That cost less the 1s level's depth is set against its mean over eight O, or two atoms of that metal, drawn at random from the perfect cell, and the difference is added to the initial-state shift. A defect's cell is aligned with the perfect one on the levels of the half of the atoms that lie furthest from the defect. The atoms described are any hydroxyl's O, the nearest metal to any H on metal and, where electrons are trapped, the nearby metal or pair of metals whose spheres gain most s electrons in r²SCAN. Beside an H, those must also match the metals that hold the electrons in our DFT code. If that leaves no O or no metal, the most changed one is added, which is that within 4 Å whose 1s level the defect moves most, up or down. In, Ga and Zn count as bonded to O within 2.65, 2.35 and 2.5 Å, and to H within 2.45, 2.2 and 2.25, and H to O within 1.3. An initial-state shift can have the wrong sign beside a defect: in our first 450 or so defects, r²SCAN's hole added 0.4 to 1.0 eV at a hydroxyl, and took 0.3 to 1.0 eV from a metal with trapped electrons, 0.2 ± 0.1 from a hydride's metal and 0.1 ± 0.2 from an O beside a vacancy. Beside a charged defect that was alone, with no free carriers, the shifts would be roughly 0.2 eV higher for each positive charge and lower for each negative one, which can be 100% of them, and that isn't added. The few drawn atoms leave the zero of the shifts with a hole unsure by about 0.04 eV, or 8% of a shift of 0.5 eV. In five defects' cells, a cutoff of 600 eV or four k-points moved r²SCAN's shifts by at most 0.01 eV, or 2% of their mean size. Between gases, such shifts were within about 5% of those of PySCF with all electrons, though each metal had only two or three gases. No larger cell was tried, and no second code has repeated a film. Against hydroxyls' measured O 1s shifts in eight crystalline hydroxides and oxyhydroxides, r²SCAN's were 14% (0.16 eV) off on average, mostly too small, which passes our bar of 25%. LAK's and HSE06's were 12% off. In amorphous InGaZnO₄, ZnGa₂O₄ and ZnAl₂O₄, seven separations of O 1s from a metal's line, less the same in that metal's own oxide, were 92% (0.23 eV) off in r²SCAN, which misses that bar, though the sources themselves scatter by 0.1 to 0.3 eV. The shifts of metal–metal bonds in GaSe and InSe had the right sign and were 33% too small, but are too few for a test. No shift at a vacancy or a hydride was checked."], "members": [{"member": "cell 1, site 106", "note": "Its form is shallow in r²SCAN, and may ionise in a larger cell. Its form lies over another that a wider search found at its site. Its form is of a sort that in HSE06 is almost never as stable as charge +1, except in Ga-rich films with no In.", "r²SCAN": 0.0}, {"member": "cell 1, site 144", "note": "Its form is shallow in r²SCAN, and may ionise in a larger cell. Its form is of a sort that in HSE06 is almost never as stable as charge +1, except in Ga-rich films with no In.", "r²SCAN": 0.0}, {"member": "cell 1, site 74", "note": "Its form is shallow in r²SCAN, and may ionise in a larger cell. Its form leaves a lasting rearrangement of the film. Its form lies over another that a wider search found at its site. Its form is of a sort that in HSE06 is almost never as stable as charge +1, except in Ga-rich films with no In.", "r²SCAN": -1.0}, {"member": "cell 2, site 107", "note": "Its form lies over another that a wider search found at its site. Its form is of a sort that in HSE06 is almost never as stable as charge +1, except in Ga-rich films with no In.", "r²SCAN": 1.0}, {"member": "cell 2, site 107, from a later search", "note": "Its form is shallow in r²SCAN, and may ionise in a larger cell. Its form lies over another that a wider search found at its site. Its form is of a sort that in HSE06 is almost never as stable as charge +1, except in Ga-rich films with no In.", "r²SCAN": 0.0}, {"member": "cell 2, site 152", "note": "Its form is shallow in r²SCAN, and may ionise in a larger cell. Its form leaves a lasting rearrangement of the film. Its form lies over another that a wider search found at its site. Its form is of a sort that in HSE06 is almost never as stable as charge +1, except in Ga-rich films with no In.", "r²SCAN": 0.0}, {"member": "cell 2, site 152, from a later search", "note": "Its form is shallow in r²SCAN, and may ionise in a larger cell. Its form lies over another that a wider search found at its site. Its form is of a sort that in HSE06 is almost never as stable as charge +1, except in Ga-rich films with no In.", "r²SCAN": 0.0}, {"member": "cell 2, site 155", "note": "Its form is shallow in r²SCAN, and may ionise in a larger cell. Its form lies over another that a wider search found at its site. Its form is of a sort that in HSE06 is almost never as stable as charge +1, except in Ga-rich films with no In.", "r²SCAN": 0.0}, {"member": "cell 3, site 115", "note": "Its form is shallow in r²SCAN, and may ionise in a larger cell. Its form leaves a lasting rearrangement of the film. Its form is of a sort that in HSE06 is almost never as stable as charge +1, except in Ga-rich films with no In.", "r²SCAN": 0.0}, {"member": "cell 3, site 140", "note": "Its form is shallow in r²SCAN, and may ionise in a larger cell. Its form lies over another that a wider search found at its site. Its form is of a sort that in HSE06 is almost never as stable as charge +1, except in Ga-rich films with no In. Its form relaxes to another structure in HSE06.", "r²SCAN": 0.0}, {"member": "cell 3, site 140, from a later search", "note": "Its form is shallow in r²SCAN, and may ionise in a larger cell. Its form is of a sort that in HSE06 is almost never as stable as charge +1, except in Ga-rich films with no In.", "r²SCAN": -1.0}, {"member": "cell 3, site 146", "note": "Its form leaves a lasting rearrangement of the film. Its form lies over another that a wider search found at its site. Its form is of a sort that in HSE06 is almost never as stable as charge +1, except in Ga-rich films with no In.", "r²SCAN": 0.0}, {"member": "cell 3, site 146, from a later search", "note": "Its form is shallow in r²SCAN, and may ionise in a larger cell. Its form lies over another that a wider search found at its site. Its form is of a sort that in HSE06 is almost never as stable as charge +1, except in Ga-rich films with no In. Its form relaxes to another structure in HSE06.", "r²SCAN": 0.0}, {"member": "cell 4, site 132", "note": "Its form is shallow in r²SCAN, and may ionise in a larger cell. Its form lies over another that a wider search found at its site. Its form is of a sort that in HSE06 is almost never as stable as charge +1, except in Ga-rich films with no In.", "r²SCAN": 0.0}, {"member": "cell 4, site 132, from a later search", "note": "Its form lies over another that a wider search found at its site. Its form is of a sort that in HSE06 is almost never as stable as charge +1, except in Ga-rich films with no In.", "r²SCAN": 0.0}, {"member": "cell 4, site 151", "note": "Its form is shallow in r²SCAN, and may ionise in a larger cell. Its form is of a sort that in HSE06 is almost never as stable as charge +1, except in Ga-rich films with no In.", "r²SCAN": 0.0}, {"member": "cell 4, site 79", "note": "Its form is shallow in r²SCAN, and may ionise in a larger cell. Its form lies over another that a wider search found at its site. Its form is of a sort that in HSE06 is almost never as stable as charge +1, except in Ga-rich films with no In.", "r²SCAN": -1.0}, {"member": "cell 4, site 79, from a later search", "note": "Its form is shallow in r²SCAN, and may ionise in a larger cell. Its form is of a sort that in HSE06 is almost never as stable as charge +1, except in Ga-rich films with no In.", "r²SCAN": 0.0}, {"member": "cell 5, site 146", "note": "Its form is shallow in r²SCAN, and may ionise in a larger cell. Its form leaves a lasting rearrangement of the film. Its form lies over another that a wider search found at its site. Its form is of a sort that in HSE06 is almost never as stable as charge +1, except in Ga-rich films with no In.", "r²SCAN": 2.0}, {"member": "cell 5, site 146, from a later search", "note": "Its form is shallow in r²SCAN, and may ionise in a larger cell. Its form is of a sort that in HSE06 is almost never as stable as charge +1, except in Ga-rich films with no In.", "r²SCAN": 0.0}, {"member": "cell 5, site 77", "note": "Its form is shallow in r²SCAN, and may ionise in a larger cell. Its form lies over another that a wider search found at its site. Its form is of a sort that in HSE06 is almost never as stable as charge +1, except in Ga-rich films with no In.", "r²SCAN": 1.0}, {"member": "cell 5, site 77, from a later search", "note": "Its form lies over another that a wider search found at its site. Its form is of a sort that in HSE06 is almost never as stable as charge +1, except in Ga-rich films with no In.", "r²SCAN": 1.0}, {"member": "cell 5, site 92", "note": "Its form is shallow in r²SCAN, and may ionise in a larger cell. Its form leaves a lasting rearrangement of the film. Its form is of a sort that in HSE06 is almost never as stable as charge +1, except in Ga-rich films with no In.", "r²SCAN": 1.0}, {"member": "cell 6, site 131", "note": "Its form is shallow in r²SCAN, and may ionise in a larger cell. Its form is of a sort that in HSE06 is almost never as stable as charge +1, except in Ga-rich films with no In.", "r²SCAN": 0.0}, {"member": "cell 6, site 140", "note": "Its form is shallow in r²SCAN, and may ionise in a larger cell. Its form lies over another that a wider search found at its site. Its form is of a sort that in HSE06 is almost never as stable as charge +1, except in Ga-rich films with no In.", "r²SCAN": 0.0}, {"member": "cell 6, site 140, from a later search", "note": "Its form is of a sort that in HSE06 is almost never as stable as charge +1, except in Ga-rich films with no In.", "r²SCAN": 0.0}, {"member": "cell 6, site 99", "note": "Its form is of a sort that in HSE06 is almost never as stable as charge +1, except in Ga-rich films with no In.", "r²SCAN": 0.0}, {"member": "cell 7, site 149", "note": "Its form is shallow in r²SCAN, and may ionise in a larger cell. Its form lies over another that a wider search found at its site. Its form is of a sort that in HSE06 is almost never as stable as charge +1, except in Ga-rich films with no In.", "r²SCAN": 2.0}, {"member": "cell 7, site 160", "note": "Its form lies over another that a wider search found at its site. Its form is of a sort that in HSE06 is almost never as stable as charge +1, except in Ga-rich films with no In. Its form relaxes to another structure in HSE06.", "r²SCAN": -2.0}, {"member": "cell 7, site 90", "note": "Its form is shallow in r²SCAN, and may ionise in a larger cell. Its form is of a sort that in HSE06 is almost never as stable as charge +1, except in Ga-rich films with no In.", "r²SCAN": -2.0}, {"member": "cell 8, site 126", "note": "Its form is shallow in r²SCAN, and may ionise in a larger cell. Its form lies over another that a wider search found at its site. Its form is of a sort that in HSE06 is almost never as stable as charge +1, except in Ga-rich films with no In.", "r²SCAN": 0.0}, {"member": "cell 8, site 126, from a later search", "note": "Its form is of a sort that in HSE06 is almost never as stable as charge +1, except in Ga-rich films with no In.", "r²SCAN": -1.0}, {"member": "cell 8, site 147", "note": "Its form is shallow in r²SCAN, and may ionise in a larger cell. Its form lies over another that a wider search found at its site. Its form is of a sort that in HSE06 is almost never as stable as charge +1, except in Ga-rich films with no In.", "r²SCAN": 0.0}, {"member": "cell 8, site 152", "note": "Its form is shallow in r²SCAN, and may ionise in a larger cell. Its form is of a sort that in HSE06 is almost never as stable as charge +1, except in Ga-rich films with no In.", "r²SCAN": -1.0}]}, {"quantity": "the change from the perfect film in the mean initial-state shift of the O within 4 Å of the defect at charge +1, in eV", "methods_and_checks": ["Plane-wave PAW DFT in VASP 6.6.1, with the potentials In_d, Ga_d_GW, Zn, O and H, at 450 eV, in a periodic amorphous cell of about 72 metal atoms, made self-consistent at the one k-point (¼, ¼, ¼). Each run begins with a rough one in PBEsol, which in a charged cell gives a BRMIX warning, as it starts from neutral atoms. Every run is a single point at a structure that r²SCAN relaxed in our DFT code, in a cell that a learned potential had quenched. A defect's structure is a minimum from a search about one site. It needn't be the lowest there, nor its charge the stable one. The cell has one defect for about 100 O, and a uniform background cancels any charge. Its O are matched to the perfect film's by the least movement, which also names any vacant site, and a distance from the defect is from the nearest of that site and its H. r²SCAN and LAK are meta-GGAs, and HSE06 is a screened hybrid. A shift is a core electron's binding energy, as XPS sees it, less its element's mean in the perfect cell. An initial-state shift has no hole, and is that of the depth of r²SCAN's 1s level, for the metals too. A shift with the hole comes from the cost in total energy of taking an electron from one atom's O 1s, In 3d, Ga 2p or Zn 2p shell and out of the cell, while the valence electrons relax, without spin, and the atoms and the other core electrons are held. That cost less the 1s level's depth is set against its mean over eight O, or two atoms of that metal, drawn at random from the perfect cell, and the difference is added to the initial-state shift. A defect's cell is aligned with the perfect one on the levels of the half of the atoms that lie furthest from the defect. The atoms described are any hydroxyl's O, the nearest metal to any H on metal and, where electrons are trapped, the nearby metal or pair of metals whose spheres gain most s electrons in r²SCAN. Beside an H, those must also match the metals that hold the electrons in our DFT code. If that leaves no O or no metal, the most changed one is added, which is that within 4 Å whose 1s level the defect moves most, up or down. In, Ga and Zn count as bonded to O within 2.65, 2.35 and 2.5 Å, and to H within 2.45, 2.2 and 2.25, and H to O within 1.3. An initial-state shift can have the wrong sign beside a defect: in our first 450 or so defects, r²SCAN's hole added 0.4 to 1.0 eV at a hydroxyl, and took 0.3 to 1.0 eV from a metal with trapped electrons, 0.2 ± 0.1 from a hydride's metal and 0.1 ± 0.2 from an O beside a vacancy. Beside a charged defect that was alone, with no free carriers, the shifts would be roughly 0.2 eV higher for each positive charge and lower for each negative one, which can be 100% of them, and that isn't added. The few drawn atoms leave the zero of the shifts with a hole unsure by about 0.04 eV, or 8% of a shift of 0.5 eV. In five defects' cells, a cutoff of 600 eV or four k-points moved r²SCAN's shifts by at most 0.01 eV, or 2% of their mean size. Between gases, such shifts were within about 5% of those of PySCF with all electrons, though each metal had only two or three gases. No larger cell was tried, and no second code has repeated a film. Against hydroxyls' measured O 1s shifts in eight crystalline hydroxides and oxyhydroxides, r²SCAN's were 14% (0.16 eV) off on average, mostly too small, which passes our bar of 25%. LAK's and HSE06's were 12% off. In amorphous InGaZnO₄, ZnGa₂O₄ and ZnAl₂O₄, seven separations of O 1s from a metal's line, less the same in that metal's own oxide, were 92% (0.23 eV) off in r²SCAN, which misses that bar, though the sources themselves scatter by 0.1 to 0.3 eV. The shifts of metal–metal bonds in GaSe and InSe had the right sign and were 33% too small, but are too few for a test. No shift at a vacancy or a hydride was checked."], "members": [{"member": "cell 1, site 106", "r²SCAN": 0.17}, {"member": "cell 1, site 144", "r²SCAN": 0.16}, {"member": "cell 1, site 74", "r²SCAN": 0.16}, {"member": "cell 2, site 107", "note": "Its form leaves a lasting rearrangement of the film.", "r²SCAN": 0.1}, {"member": "cell 2, site 152", "r²SCAN": 0.02}, {"member": "cell 2, site 155", "r²SCAN": 0.12}, {"member": "cell 3, site 115", "r²SCAN": 0.05}, {"member": "cell 3, site 140", "r²SCAN": 0.1}, {"member": "cell 3, site 146", "note": "Its form leaves a lasting rearrangement of the film.", "r²SCAN": 0.21}, {"member": "cell 4, site 132", "r²SCAN": 0.04}, {"member": "cell 4, site 151", "r²SCAN": 0.17}, {"member": "cell 4, site 79", "r²SCAN": 0.07}, {"member": "cell 5, site 146", "r²SCAN": 0.2}, {"member": "cell 5, site 77", "r²SCAN": 0.21}, {"member": "cell 5, site 92", "r²SCAN": 0.1}, {"member": "cell 6, site 131", "r²SCAN": 0.23}, {"member": "cell 6, site 140", "r²SCAN": 0.16}, {"member": "cell 6, site 99", "note": "Its form leaves a lasting rearrangement of the film.", "r²SCAN": 0.04}, {"member": "cell 7, site 149", "note": "Its form leaves a lasting rearrangement of the film.", "r²SCAN": 0.08}, {"member": "cell 7, site 160", "r²SCAN": 0.1}, {"member": "cell 7, site 90", "r²SCAN": -0.04}, {"member": "cell 8, site 126", "r²SCAN": 0.07}, {"member": "cell 8, site 147", "r²SCAN": -0.14}, {"member": "cell 8, site 152", "r²SCAN": 0.24}]}, {"quantity": "the change from the perfect film in the number of the cell's O with an initial-state shift of over +0.8 eV at charge +1", "methods_and_checks": ["Plane-wave PAW DFT in VASP 6.6.1, with the potentials In_d, Ga_d_GW, Zn, O and H, at 450 eV, in a periodic amorphous cell of about 72 metal atoms, made self-consistent at the one k-point (¼, ¼, ¼). Each run begins with a rough one in PBEsol, which in a charged cell gives a BRMIX warning, as it starts from neutral atoms. Every run is a single point at a structure that r²SCAN relaxed in our DFT code, in a cell that a learned potential had quenched. A defect's structure is a minimum from a search about one site. It needn't be the lowest there, nor its charge the stable one. The cell has one defect for about 100 O, and a uniform background cancels any charge. Its O are matched to the perfect film's by the least movement, which also names any vacant site, and a distance from the defect is from the nearest of that site and its H. r²SCAN and LAK are meta-GGAs, and HSE06 is a screened hybrid. A shift is a core electron's binding energy, as XPS sees it, less its element's mean in the perfect cell. An initial-state shift has no hole, and is that of the depth of r²SCAN's 1s level, for the metals too. A shift with the hole comes from the cost in total energy of taking an electron from one atom's O 1s, In 3d, Ga 2p or Zn 2p shell and out of the cell, while the valence electrons relax, without spin, and the atoms and the other core electrons are held. That cost less the 1s level's depth is set against its mean over eight O, or two atoms of that metal, drawn at random from the perfect cell, and the difference is added to the initial-state shift. A defect's cell is aligned with the perfect one on the levels of the half of the atoms that lie furthest from the defect. The atoms described are any hydroxyl's O, the nearest metal to any H on metal and, where electrons are trapped, the nearby metal or pair of metals whose spheres gain most s electrons in r²SCAN. Beside an H, those must also match the metals that hold the electrons in our DFT code. If that leaves no O or no metal, the most changed one is added, which is that within 4 Å whose 1s level the defect moves most, up or down. In, Ga and Zn count as bonded to O within 2.65, 2.35 and 2.5 Å, and to H within 2.45, 2.2 and 2.25, and H to O within 1.3. An initial-state shift can have the wrong sign beside a defect: in our first 450 or so defects, r²SCAN's hole added 0.4 to 1.0 eV at a hydroxyl, and took 0.3 to 1.0 eV from a metal with trapped electrons, 0.2 ± 0.1 from a hydride's metal and 0.1 ± 0.2 from an O beside a vacancy. Beside a charged defect that was alone, with no free carriers, the shifts would be roughly 0.2 eV higher for each positive charge and lower for each negative one, which can be 100% of them, and that isn't added. The few drawn atoms leave the zero of the shifts with a hole unsure by about 0.04 eV, or 8% of a shift of 0.5 eV. In five defects' cells, a cutoff of 600 eV or four k-points moved r²SCAN's shifts by at most 0.01 eV, or 2% of their mean size. Between gases, such shifts were within about 5% of those of PySCF with all electrons, though each metal had only two or three gases. No larger cell was tried, and no second code has repeated a film. Against hydroxyls' measured O 1s shifts in eight crystalline hydroxides and oxyhydroxides, r²SCAN's were 14% (0.16 eV) off on average, mostly too small, which passes our bar of 25%. LAK's and HSE06's were 12% off. In amorphous InGaZnO₄, ZnGa₂O₄ and ZnAl₂O₄, seven separations of O 1s from a metal's line, less the same in that metal's own oxide, were 92% (0.23 eV) off in r²SCAN, which misses that bar, though the sources themselves scatter by 0.1 to 0.3 eV. The shifts of metal–metal bonds in GaSe and InSe had the right sign and were 33% too small, but are too few for a test. No shift at a vacancy or a hydride was checked."], "members": [{"member": "cell 1, site 106", "r²SCAN": 0.0}, {"member": "cell 1, site 144", "r²SCAN": 0.0}, {"member": "cell 1, site 74", "r²SCAN": 0.0}, {"member": "cell 2, site 107", "note": "Its form leaves a lasting rearrangement of the film.", "r²SCAN": 1.0}, {"member": "cell 2, site 152", "r²SCAN": 0.0}, {"member": "cell 2, site 155", "r²SCAN": 2.0}, {"member": "cell 3, site 115", "r²SCAN": 0.0}, {"member": "cell 3, site 140", "r²SCAN": 0.0}, {"member": "cell 3, site 146", "note": "Its form leaves a lasting rearrangement of the film.", "r²SCAN": 1.0}, {"member": "cell 4, site 132", "r²SCAN": 1.0}, {"member": "cell 4, site 151", "r²SCAN": 1.0}, {"member": "cell 4, site 79", "r²SCAN": 3.0}, {"member": "cell 5, site 146", "r²SCAN": 1.0}, {"member": "cell 5, site 77", "r²SCAN": 2.0}, {"member": "cell 5, site 92", "r²SCAN": 1.0}, {"member": "cell 6, site 131", "r²SCAN": 0.0}, {"member": "cell 6, site 140", "r²SCAN": 0.0}, {"member": "cell 6, site 99", "note": "Its form leaves a lasting rearrangement of the film.", "r²SCAN": 0.0}, {"member": "cell 7, site 149", "note": "Its form leaves a lasting rearrangement of the film.", "r²SCAN": 0.0}, {"member": "cell 7, site 160", "r²SCAN": 1.0}, {"member": "cell 7, site 90", "r²SCAN": 1.0}, {"member": "cell 8, site 126", "r²SCAN": 0.0}, {"member": "cell 8, site 147", "r²SCAN": -1.0}, {"member": "cell 8, site 152", "r²SCAN": 0.0}]}, {"quantity": "the In 3d shift of a metal with a share of the trapped electrons at charge −1 (with two electrons trapped on metals), with the hole, in eV", "methods_and_checks": ["Plane-wave PAW DFT in VASP 6.6.1, with the potentials In_d, Ga_d_GW, Zn, O and H, at 450 eV, in a periodic amorphous cell of about 72 metal atoms, made self-consistent at the one k-point (¼, ¼, ¼). Each run begins with a rough one in PBEsol, which in a charged cell gives a BRMIX warning, as it starts from neutral atoms. Every run is a single point at a structure that r²SCAN relaxed in our DFT code, in a cell that a learned potential had quenched. A defect's structure is a minimum from a search about one site. It needn't be the lowest there, nor its charge the stable one. The cell has one defect for about 100 O, and a uniform background cancels any charge. Its O are matched to the perfect film's by the least movement, which also names any vacant site, and a distance from the defect is from the nearest of that site and its H. r²SCAN and LAK are meta-GGAs, and HSE06 is a screened hybrid. A shift is a core electron's binding energy, as XPS sees it, less its element's mean in the perfect cell. An initial-state shift has no hole, and is that of the depth of r²SCAN's 1s level, for the metals too. A shift with the hole comes from the cost in total energy of taking an electron from one atom's O 1s, In 3d, Ga 2p or Zn 2p shell and out of the cell, while the valence electrons relax, without spin, and the atoms and the other core electrons are held. That cost less the 1s level's depth is set against its mean over eight O, or two atoms of that metal, drawn at random from the perfect cell, and the difference is added to the initial-state shift. A defect's cell is aligned with the perfect one on the levels of the half of the atoms that lie furthest from the defect. The atoms described are any hydroxyl's O, the nearest metal to any H on metal and, where electrons are trapped, the nearby metal or pair of metals whose spheres gain most s electrons in r²SCAN. Beside an H, those must also match the metals that hold the electrons in our DFT code. If that leaves no O or no metal, the most changed one is added, which is that within 4 Å whose 1s level the defect moves most, up or down. In, Ga and Zn count as bonded to O within 2.65, 2.35 and 2.5 Å, and to H within 2.45, 2.2 and 2.25, and H to O within 1.3. An initial-state shift can have the wrong sign beside a defect: in our first 450 or so defects, r²SCAN's hole added 0.4 to 1.0 eV at a hydroxyl, and took 0.3 to 1.0 eV from a metal with trapped electrons, 0.2 ± 0.1 from a hydride's metal and 0.1 ± 0.2 from an O beside a vacancy. Beside a charged defect that was alone, with no free carriers, the shifts would be roughly 0.2 eV higher for each positive charge and lower for each negative one, which can be 100% of them, and that isn't added. The few drawn atoms leave the zero of the shifts with a hole unsure by about 0.04 eV, or 8% of a shift of 0.5 eV. In five defects' cells, a cutoff of 600 eV or four k-points moved r²SCAN's shifts by at most 0.01 eV, or 2% of their mean size. Between gases, such shifts were within about 5% of those of PySCF with all electrons, though each metal had only two or three gases. No larger cell was tried, and no second code has repeated a film. Against hydroxyls' measured O 1s shifts in eight crystalline hydroxides and oxyhydroxides, r²SCAN's were 14% (0.16 eV) off on average, mostly too small, which passes our bar of 25%. LAK's and HSE06's were 12% off. In amorphous InGaZnO₄, ZnGa₂O₄ and ZnAl₂O₄, seven separations of O 1s from a metal's line, less the same in that metal's own oxide, were 92% (0.23 eV) off in r²SCAN, which misses that bar, though the sources themselves scatter by 0.1 to 0.3 eV. The shifts of metal–metal bonds in GaSe and InSe had the right sign and were 33% too small, but are too few for a test. No shift at a vacancy or a hydride was checked."], "members": [{"member": "cell 1, site 106, In 23 (3 O)", "note": "Its form is shallow in r²SCAN, and may ionise in a larger cell. Its form lies over another that a wider search found at its site. Its form is of a sort that in HSE06 is almost never as stable as charge +1, except in Ga-rich films with no In.", "r²SCAN": -0.75, "LAK": -0.75, "HSE06": -0.87}, {"member": "cell 1, site 144, In 3 (4 O)", "note": "Its form is shallow in r²SCAN, and may ionise in a larger cell. Its form is of a sort that in HSE06 is almost never as stable as charge +1, except in Ga-rich films with no In.", "r²SCAN": -0.14, "LAK": -0.15, "HSE06": -0.17}, {"member": "cell 1, site 144, In 32 (4 O)", "note": "Its form is shallow in r²SCAN, and may ionise in a larger cell. Its form is of a sort that in HSE06 is almost never as stable as charge +1, except in Ga-rich films with no In.", "r²SCAN": -0.35, "LAK": -0.34, "HSE06": -0.39}, {"member": "cell 1, site 74, In 12 (4 O)", "note": "Its form is shallow in r²SCAN, and may ionise in a larger cell. Its form leaves a lasting rearrangement of the film. Its form lies over another that a wider search found at its site. Its form is of a sort that in HSE06 is almost never as stable as charge +1, except in Ga-rich films with no In.", "r²SCAN": -0.32, "LAK": -0.32, "HSE06": -0.37}, {"member": "cell 2, site 107, In 5 (4 O)", "note": "Its form lies over another that a wider search found at its site. Its form is of a sort that in HSE06 is almost never as stable as charge +1, except in Ga-rich films with no In.", "r²SCAN": -0.49, "LAK": -0.51, "HSE06": -0.56}, {"member": "cell 2, site 107, from a later search, In 6 (4 O)", "note": "Its form is shallow in r²SCAN, and may ionise in a larger cell. Its form lies over another that a wider search found at its site. Its form is of a sort that in HSE06 is almost never as stable as charge +1, except in Ga-rich films with no In.", "r²SCAN": -0.74, "LAK": -0.73, "HSE06": -0.79}, {"member": "cell 2, site 152, In 28 (2 O)", "note": "Its form is shallow in r²SCAN, and may ionise in a larger cell. Its form leaves a lasting rearrangement of the film. Its form lies over another that a wider search found at its site. Its form is of a sort that in HSE06 is almost never as stable as charge +1, except in Ga-rich films with no In.", "r²SCAN": -0.81, "LAK": -0.81, "HSE06": -0.94}, {"member": "cell 2, site 152, from a later search, In 16 (3 O)", "note": "Its form is shallow in r²SCAN, and may ionise in a larger cell. Its form lies over another that a wider search found at its site. Its form is of a sort that in HSE06 is almost never as stable as charge +1, except in Ga-rich films with no In.", "r²SCAN": -0.46, "LAK": -0.46, "HSE06": -0.5}, {"member": "cell 2, site 155, In 15 (5 O)", "note": "Its form is shallow in r²SCAN, and may ionise in a larger cell. Its form lies over another that a wider search found at its site. Its form is of a sort that in HSE06 is almost never as stable as charge +1, except in Ga-rich films with no In.", "r²SCAN": -0.68, "LAK": -0.7, "HSE06": -0.76}, {"member": "cell 3, site 115, In 13 (4 O)", "note": "Its form is shallow in r²SCAN, and may ionise in a larger cell. Its form leaves a lasting rearrangement of the film. Its form is of a sort that in HSE06 is almost never as stable as charge +1, except in Ga-rich films with no In.", "r²SCAN": -0.36, "LAK": -0.43, "HSE06": -0.43}, {"member": "cell 3, site 115, In 3 (4 O)", "note": "Its form is shallow in r²SCAN, and may ionise in a larger cell. Its form leaves a lasting rearrangement of the film. Its form is of a sort that in HSE06 is almost never as stable as charge +1, except in Ga-rich films with no In.", "r²SCAN": -0.39, "LAK": -0.47, "HSE06": -0.45}, {"member": "cell 4, site 132, from a later search, In 10 (4 O)", "note": "Its form lies over another that a wider search found at its site. Its form is of a sort that in HSE06 is almost never as stable as charge +1, except in Ga-rich films with no In.", "r²SCAN": -0.31, "LAK": -0.34, "HSE06": -0.34}, {"member": "cell 4, site 79, In 12 (3 O and 1 H)", "note": "Its form is shallow in r²SCAN, and may ionise in a larger cell. Its form lies over another that a wider search found at its site. Its form is of a sort that in HSE06 is almost never as stable as charge +1, except in Ga-rich films with no In.", "r²SCAN": -0.41, "LAK": -0.42, "HSE06": -0.47}, {"member": "cell 4, site 79, In 29 (4 O)", "note": "Its form is shallow in r²SCAN, and may ionise in a larger cell. Its form lies over another that a wider search found at its site. Its form is of a sort that in HSE06 is almost never as stable as charge +1, except in Ga-rich films with no In.", "r²SCAN": -0.61, "LAK": -0.67, "HSE06": -0.67}, {"member": "cell 4, site 79, from a later search, In 12 (4 O and 1 H)", "note": "Its form is shallow in r²SCAN, and may ionise in a larger cell. Its form is of a sort that in HSE06 is almost never as stable as charge +1, except in Ga-rich films with no In.", "r²SCAN": -0.31, "LAK": -0.35, "HSE06": -0.38}, {"member": "cell 4, site 79, from a later search, In 29 (4 O)", "note": "Its form is shallow in r²SCAN, and may ionise in a larger cell. Its form is of a sort that in HSE06 is almost never as stable as charge +1, except in Ga-rich films with no In.", "r²SCAN": -0.8, "LAK": -0.83, "HSE06": -0.93}, {"member": "cell 5, site 146, In 11 (2 O and 1 H)", "note": "Its form is shallow in r²SCAN, and may ionise in a larger cell. Its form leaves a lasting rearrangement of the film. Its form lies over another that a wider search found at its site. Its form is of a sort that in HSE06 is almost never as stable as charge +1, except in Ga-rich films with no In.", "r²SCAN": -0.57, "LAK": -0.55, "HSE06": -0.6}, {"member": "cell 5, site 146, from a later search, In 11 (5 O)", "note": "Its form is shallow in r²SCAN, and may ionise in a larger cell. Its form is of a sort that in HSE06 is almost never as stable as charge +1, except in Ga-rich films with no In.", "r²SCAN": -0.71, "LAK": -0.74, "HSE06": -0.79}, {"member": "cell 5, site 77, In 13 (4 O)", "note": "Its form is shallow in r²SCAN, and may ionise in a larger cell. Its form lies over another that a wider search found at its site. Its form is of a sort that in HSE06 is almost never as stable as charge +1, except in Ga-rich films with no In.", "r²SCAN": -0.51, "LAK": -0.51, "HSE06": -0.59}, {"member": "cell 5, site 77, from a later search, In 13 (4 O and 1 H)", "note": "Its form lies over another that a wider search found at its site. Its form is of a sort that in HSE06 is almost never as stable as charge +1, except in Ga-rich films with no In.", "r²SCAN": 0.03, "LAK": 0.03, "HSE06": 0.02}, {"member": "cell 6, site 131, In 18 (5 O)", "note": "Its form is shallow in r²SCAN, and may ionise in a larger cell. Its form is of a sort that in HSE06 is almost never as stable as charge +1, except in Ga-rich films with no In.", "r²SCAN": -0.67, "LAK": -0.7, "HSE06": -0.73}, {"member": "cell 6, site 131, In 25 (4 O)", "note": "Its form is shallow in r²SCAN, and may ionise in a larger cell. Its form is of a sort that in HSE06 is almost never as stable as charge +1, except in Ga-rich films with no In.", "r²SCAN": -0.49, "LAK": -0.48, "HSE06": -0.54}, {"member": "cell 6, site 140, In 9 (3 O)", "note": "Its form is shallow in r²SCAN, and may ionise in a larger cell. Its form lies over another that a wider search found at its site. Its form is of a sort that in HSE06 is almost never as stable as charge +1, except in Ga-rich films with no In.", "r²SCAN": -0.52, "LAK": -0.53, "HSE06": -0.56}, {"member": "cell 6, site 140, from a later search, In 9 (3 O)", "note": "Its form is of a sort that in HSE06 is almost never as stable as charge +1, except in Ga-rich films with no In.", "r²SCAN": -0.42, "LAK": -0.44, "HSE06": -0.46}, {"member": "cell 6, site 99, In 33 (4 O)", "note": "Its form is of a sort that in HSE06 is almost never as stable as charge +1, except in Ga-rich films with no In.", "r²SCAN": -0.19, "LAK": -0.16, "HSE06": -0.23}, {"member": "cell 7, site 149, In 21 (3 O)", "note": "Its form is shallow in r²SCAN, and may ionise in a larger cell. Its form lies over another that a wider search found at its site. Its form is of a sort that in HSE06 is almost never as stable as charge +1, except in Ga-rich films with no In.", "r²SCAN": -0.6, "LAK": -0.62, "HSE06": -0.76}, {"member": "cell 7, site 160, In 19 (3 O)", "note": "Its form lies over another that a wider search found at its site. Its form is of a sort that in HSE06 is almost never as stable as charge +1, except in Ga-rich films with no In. Its form relaxes to another structure in HSE06.", "r²SCAN": -0.15, "LAK": -0.12, "HSE06": -0.18}, {"member": "cell 7, site 90, In 19 (3 O)", "note": "Its form is shallow in r²SCAN, and may ionise in a larger cell. Its form is of a sort that in HSE06 is almost never as stable as charge +1, except in Ga-rich films with no In.", "r²SCAN": -0.53, "LAK": -0.56, "HSE06": -0.56}, {"member": "cell 7, site 90, In 20 (4 O)", "note": "Its form is shallow in r²SCAN, and may ionise in a larger cell. Its form is of a sort that in HSE06 is almost never as stable as charge +1, except in Ga-rich films with no In.", "r²SCAN": -0.6, "LAK": -0.63, "HSE06": -0.66}, {"member": "cell 8, site 126, In 15 (5 O)", "note": "Its form is shallow in r²SCAN, and may ionise in a larger cell. Its form lies over another that a wider search found at its site. Its form is of a sort that in HSE06 is almost never as stable as charge +1, except in Ga-rich films with no In.", "r²SCAN": -0.44, "LAK": -0.45, "HSE06": -0.49}, {"member": "cell 8, site 126, In 35 (3 O)", "note": "Its form is shallow in r²SCAN, and may ionise in a larger cell. Its form lies over another that a wider search found at its site. Its form is of a sort that in HSE06 is almost never as stable as charge +1, except in Ga-rich films with no In.", "r²SCAN": -0.53, "LAK": -0.56, "HSE06": -0.55}, {"member": "cell 8, site 152, In 19 (5 O)", "note": "Its form is shallow in r²SCAN, and may ionise in a larger cell. Its form is of a sort that in HSE06 is almost never as stable as charge +1, except in Ga-rich films with no In.", "r²SCAN": -0.54, "LAK": -0.54, "HSE06": -0.57}, {"member": "cell 8, site 152, In 20 (4 O and 1 H)", "note": "Its form is shallow in r²SCAN, and may ionise in a larger cell. Its form is of a sort that in HSE06 is almost never as stable as charge +1, except in Ga-rich films with no In.", "r²SCAN": -0.67, "LAK": -0.7, "HSE06": -0.7}], "agreement": {"margin": 0.05, "all methods": {"on_each_member's_sign": {"agree": 32, "disagree": 0, "too_close_to_tell": 1}, "on_each_pair's_order": {"agree": 429, "disagree": 1, "too_close_to_tell": 98}}, "LAK against r²SCAN": {"on_each_member's_sign": {"agree": 32, "disagree": 0, "too_close_to_tell": 1}, "on_each_pair's_order": {"agree": 436, "disagree": 0, "too_close_to_tell": 92}, "mean_difference": -0.0152, "mean_absolute_difference_as_percent_of_the_mean_size": 4.5, "mean_absolute_difference_in_changes_between_members_as_percent_of_their_mean_size": 12.4}, "HSE06 against r²SCAN": {"on_each_member's_sign": {"agree": 32, "disagree": 0, "too_close_to_tell": 1}, "on_each_pair's_order": {"agree": 443, "disagree": 1, "too_close_to_tell": 84}, "mean_difference": -0.0585, "mean_absolute_difference_as_percent_of_the_mean_size": 12.0, "mean_absolute_difference_in_changes_between_members_as_percent_of_their_mean_size": 15.8}}}, {"quantity": "the In 3d shift of the nearest metal to an H on metal at charge −1 (with two electrons trapped on metals), with the hole, in eV", "methods_and_checks": ["Plane-wave PAW DFT in VASP 6.6.1, with the potentials In_d, Ga_d_GW, Zn, O and H, at 450 eV, in a periodic amorphous cell of about 72 metal atoms, made self-consistent at the one k-point (¼, ¼, ¼). Each run begins with a rough one in PBEsol, which in a charged cell gives a BRMIX warning, as it starts from neutral atoms. Every run is a single point at a structure that r²SCAN relaxed in our DFT code, in a cell that a learned potential had quenched. A defect's structure is a minimum from a search about one site. It needn't be the lowest there, nor its charge the stable one. The cell has one defect for about 100 O, and a uniform background cancels any charge. Its O are matched to the perfect film's by the least movement, which also names any vacant site, and a distance from the defect is from the nearest of that site and its H. r²SCAN and LAK are meta-GGAs, and HSE06 is a screened hybrid. A shift is a core electron's binding energy, as XPS sees it, less its element's mean in the perfect cell. An initial-state shift has no hole, and is that of the depth of r²SCAN's 1s level, for the metals too. A shift with the hole comes from the cost in total energy of taking an electron from one atom's O 1s, In 3d, Ga 2p or Zn 2p shell and out of the cell, while the valence electrons relax, without spin, and the atoms and the other core electrons are held. That cost less the 1s level's depth is set against its mean over eight O, or two atoms of that metal, drawn at random from the perfect cell, and the difference is added to the initial-state shift. A defect's cell is aligned with the perfect one on the levels of the half of the atoms that lie furthest from the defect. The atoms described are any hydroxyl's O, the nearest metal to any H on metal and, where electrons are trapped, the nearby metal or pair of metals whose spheres gain most s electrons in r²SCAN. Beside an H, those must also match the metals that hold the electrons in our DFT code. If that leaves no O or no metal, the most changed one is added, which is that within 4 Å whose 1s level the defect moves most, up or down. In, Ga and Zn count as bonded to O within 2.65, 2.35 and 2.5 Å, and to H within 2.45, 2.2 and 2.25, and H to O within 1.3. An initial-state shift can have the wrong sign beside a defect: in our first 450 or so defects, r²SCAN's hole added 0.4 to 1.0 eV at a hydroxyl, and took 0.3 to 1.0 eV from a metal with trapped electrons, 0.2 ± 0.1 from a hydride's metal and 0.1 ± 0.2 from an O beside a vacancy. Beside a charged defect that was alone, with no free carriers, the shifts would be roughly 0.2 eV higher for each positive charge and lower for each negative one, which can be 100% of them, and that isn't added. The few drawn atoms leave the zero of the shifts with a hole unsure by about 0.04 eV, or 8% of a shift of 0.5 eV. In five defects' cells, a cutoff of 600 eV or four k-points moved r²SCAN's shifts by at most 0.01 eV, or 2% of their mean size. Between gases, such shifts were within about 5% of those of PySCF with all electrons, though each metal had only two or three gases. No larger cell was tried, and no second code has repeated a film. Against hydroxyls' measured O 1s shifts in eight crystalline hydroxides and oxyhydroxides, r²SCAN's were 14% (0.16 eV) off on average, mostly too small, which passes our bar of 25%. LAK's and HSE06's were 12% off. In amorphous InGaZnO₄, ZnGa₂O₄ and ZnAl₂O₄, seven separations of O 1s from a metal's line, less the same in that metal's own oxide, were 92% (0.23 eV) off in r²SCAN, which misses that bar, though the sources themselves scatter by 0.1 to 0.3 eV. The shifts of metal–metal bonds in GaSe and InSe had the right sign and were 33% too small, but are too few for a test. No shift at a vacancy or a hydride was checked."], "members": [{"member": "cell 1, site 106, In 29 (4 O and 1 H)", "note": "Its form is shallow in r²SCAN, and may ionise in a larger cell. Its form lies over another that a wider search found at its site. Its form is of a sort that in HSE06 is almost never as stable as charge +1, except in Ga-rich films with no In.", "r²SCAN": 0.15, "LAK": 0.15, "HSE06": 0.16}, {"member": "cell 2, site 155, In 34 (4 O and 1 H)", "note": "Its form is shallow in r²SCAN, and may ionise in a larger cell. Its form lies over another that a wider search found at its site. Its form is of a sort that in HSE06 is almost never as stable as charge +1, except in Ga-rich films with no In.", "r²SCAN": -0.18, "LAK": -0.18, "HSE06": -0.22}, {"member": "cell 3, site 115, In 29 (4 O and 1 H)", "note": "Its form is shallow in r²SCAN, and may ionise in a larger cell. Its form leaves a lasting rearrangement of the film. Its form is of a sort that in HSE06 is almost never as stable as charge +1, except in Ga-rich films with no In.", "r²SCAN": -0.02, "LAK": -0.06, "HSE06": -0.05}, {"member": "cell 5, site 77, from a later search, In 26 (4 O and 1 H)", "note": "Its form lies over another that a wider search found at its site. Its form is of a sort that in HSE06 is almost never as stable as charge +1, except in Ga-rich films with no In.", "r²SCAN": -0.07, "LAK": -0.08, "HSE06": -0.07}, {"member": "cell 5, site 92, In 8 (5 O and 1 H)", "note": "Its form is shallow in r²SCAN, and may ionise in a larger cell. Its form leaves a lasting rearrangement of the film. Its form is of a sort that in HSE06 is almost never as stable as charge +1, except in Ga-rich films with no In.", "r²SCAN": -0.32, "LAK": -0.33, "HSE06": -0.35}, {"member": "cell 6, site 131, In 31 (5 O and 1 H)", "note": "Its form is shallow in r²SCAN, and may ionise in a larger cell. Its form is of a sort that in HSE06 is almost never as stable as charge +1, except in Ga-rich films with no In.", "r²SCAN": -0.17, "LAK": -0.15, "HSE06": -0.21}, {"member": "cell 6, site 99, In 8 (4 O and 1 H)", "note": "Its form is of a sort that in HSE06 is almost never as stable as charge +1, except in Ga-rich films with no In.", "r²SCAN": 0.06, "LAK": 0.08, "HSE06": 0.02}, {"member": "cell 8, site 126, from a later search, In 15 (5 O and 1 H)", "note": "Its form is of a sort that in HSE06 is almost never as stable as charge +1, except in Ga-rich films with no In.", "r²SCAN": -0.11, "LAK": -0.09, "HSE06": -0.1}, {"member": "cell 8, site 147, In 14 (4 O and 1 H)", "note": "Its form is shallow in r²SCAN, and may ionise in a larger cell. Its form lies over another that a wider search found at its site. Its form is of a sort that in HSE06 is almost never as stable as charge +1, except in Ga-rich films with no In.", "r²SCAN": -0.09, "LAK": -0.08, "HSE06": -0.07}, {"member": "cell 8, site 152, In 33 (5 O and 1 H)", "note": "Its form is shallow in r²SCAN, and may ionise in a larger cell. Its form is of a sort that in HSE06 is almost never as stable as charge +1, except in Ga-rich films with no In.", "r²SCAN": -0.57, "LAK": -0.58, "HSE06": -0.61}], "agreement": {"margin": 0.05, "all methods": {"on_each_member's_sign": {"agree": 8, "disagree": 0, "too_close_to_tell": 2}, "on_each_pair's_order": {"agree": 38, "disagree": 0, "too_close_to_tell": 7}}, "LAK against r²SCAN": {"on_each_member's_sign": {"agree": 9, "disagree": 0, "too_close_to_tell": 1}, "on_each_pair's_order": {"agree": 38, "disagree": 0, "too_close_to_tell": 7}, "mean_difference": 0.0, "mean_absolute_difference_as_percent_of_the_mean_size": 8.0, "mean_absolute_difference_in_changes_between_members_as_percent_of_their_mean_size": 9.4}, "HSE06 against r²SCAN": {"on_each_member's_sign": {"agree": 8, "disagree": 0, "too_close_to_tell": 2}, "on_each_pair's_order": {"agree": 38, "disagree": 0, "too_close_to_tell": 7}, "mean_difference": -0.018, "mean_absolute_difference_as_percent_of_the_mean_size": 14.9, "mean_absolute_difference_in_changes_between_members_as_percent_of_their_mean_size": 12.3}}}, {"quantity": "the In 3d shift of the nearest metal to an H on metal at charge +1, with the hole, in eV", "methods_and_checks": ["Plane-wave PAW DFT in VASP 6.6.1, with the potentials In_d, Ga_d_GW, Zn, O and H, at 450 eV, in a periodic amorphous cell of about 72 metal atoms, made self-consistent at the one k-point (¼, ¼, ¼). Each run begins with a rough one in PBEsol, which in a charged cell gives a BRMIX warning, as it starts from neutral atoms. Every run is a single point at a structure that r²SCAN relaxed in our DFT code, in a cell that a learned potential had quenched. A defect's structure is a minimum from a search about one site. It needn't be the lowest there, nor its charge the stable one. The cell has one defect for about 100 O, and a uniform background cancels any charge. Its O are matched to the perfect film's by the least movement, which also names any vacant site, and a distance from the defect is from the nearest of that site and its H. r²SCAN and LAK are meta-GGAs, and HSE06 is a screened hybrid. A shift is a core electron's binding energy, as XPS sees it, less its element's mean in the perfect cell. An initial-state shift has no hole, and is that of the depth of r²SCAN's 1s level, for the metals too. A shift with the hole comes from the cost in total energy of taking an electron from one atom's O 1s, In 3d, Ga 2p or Zn 2p shell and out of the cell, while the valence electrons relax, without spin, and the atoms and the other core electrons are held. That cost less the 1s level's depth is set against its mean over eight O, or two atoms of that metal, drawn at random from the perfect cell, and the difference is added to the initial-state shift. A defect's cell is aligned with the perfect one on the levels of the half of the atoms that lie furthest from the defect. The atoms described are any hydroxyl's O, the nearest metal to any H on metal and, where electrons are trapped, the nearby metal or pair of metals whose spheres gain most s electrons in r²SCAN. Beside an H, those must also match the metals that hold the electrons in our DFT code. If that leaves no O or no metal, the most changed one is added, which is that within 4 Å whose 1s level the defect moves most, up or down. In, Ga and Zn count as bonded to O within 2.65, 2.35 and 2.5 Å, and to H within 2.45, 2.2 and 2.25, and H to O within 1.3. An initial-state shift can have the wrong sign beside a defect: in our first 450 or so defects, r²SCAN's hole added 0.4 to 1.0 eV at a hydroxyl, and took 0.3 to 1.0 eV from a metal with trapped electrons, 0.2 ± 0.1 from a hydride's metal and 0.1 ± 0.2 from an O beside a vacancy. Beside a charged defect that was alone, with no free carriers, the shifts would be roughly 0.2 eV higher for each positive charge and lower for each negative one, which can be 100% of them, and that isn't added. The few drawn atoms leave the zero of the shifts with a hole unsure by about 0.04 eV, or 8% of a shift of 0.5 eV. In five defects' cells, a cutoff of 600 eV or four k-points moved r²SCAN's shifts by at most 0.01 eV, or 2% of their mean size. Between gases, such shifts were within about 5% of those of PySCF with all electrons, though each metal had only two or three gases. No larger cell was tried, and no second code has repeated a film. Against hydroxyls' measured O 1s shifts in eight crystalline hydroxides and oxyhydroxides, r²SCAN's were 14% (0.16 eV) off on average, mostly too small, which passes our bar of 25%. LAK's and HSE06's were 12% off. In amorphous InGaZnO₄, ZnGa₂O₄ and ZnAl₂O₄, seven separations of O 1s from a metal's line, less the same in that metal's own oxide, were 92% (0.23 eV) off in r²SCAN, which misses that bar, though the sources themselves scatter by 0.1 to 0.3 eV. The shifts of metal–metal bonds in GaSe and InSe had the right sign and were 33% too small, but are too few for a test. No shift at a vacancy or a hydride was checked."], "members": [{"member": "cell 1, site 106, In 29 (4 O and 1 H)", "r²SCAN": 0.13, "LAK": 0.13, "HSE06": 0.14}, {"member": "cell 2, site 107, In 31 (5 O and 1 H)", "note": "Its form leaves a lasting rearrangement of the film.", "r²SCAN": 0.19, "LAK": 0.19, "HSE06": 0.19}, {"member": "cell 2, site 155, In 34 (5 O and 1 H)", "r²SCAN": 0.26, "LAK": 0.28, "HSE06": 0.26}, {"member": "cell 4, site 79, In 12 (4 O and 1 H)", "r²SCAN": 0.35, "LAK": 0.34, "HSE06": 0.37}, {"member": "cell 6, site 131, In 25 (4 O and 1 H)", "r²SCAN": 0.35, "LAK": 0.36, "HSE06": 0.37}, {"member": "cell 6, site 99, In 33 (4 O and 1 H)", "note": "Its form leaves a lasting rearrangement of the film.", "r²SCAN": 0.32, "LAK": 0.33, "HSE06": 0.33}, {"member": "cell 7, site 149, In 21 (4 O and 1 H)", "note": "Its form leaves a lasting rearrangement of the film.", "r²SCAN": -0.11, "LAK": -0.12, "HSE06": -0.15}, {"member": "cell 7, site 90, In 9 (4 O and 1 H)", "r²SCAN": 0.03, "LAK": 0.05, "HSE06": 0.0}, {"member": "cell 8, site 152, In 20 (5 O and 1 H)", "r²SCAN": -0.27, "LAK": -0.27, "HSE06": -0.27}], "agreement": {"margin": 0.05, "all methods": {"on_each_member's_sign": {"agree": 8, "disagree": 0, "too_close_to_tell": 1}, "on_each_pair's_order": {"agree": 31, "disagree": 0, "too_close_to_tell": 5}}, "LAK against r²SCAN": {"on_each_member's_sign": {"agree": 8, "disagree": 0, "too_close_to_tell": 1}, "on_each_pair's_order": {"agree": 32, "disagree": 0, "too_close_to_tell": 4}, "mean_difference": 0.00444, "mean_absolute_difference_as_percent_of_the_mean_size": 4.0, "mean_absolute_difference_in_changes_between_members_as_percent_of_their_mean_size": 5.3}, "HSE06 against r²SCAN": {"on_each_member's_sign": {"agree": 8, "disagree": 0, "too_close_to_tell": 1}, "on_each_pair's_order": {"agree": 32, "disagree": 0, "too_close_to_tell": 4}, "mean_difference": -0.00111, "mean_absolute_difference_as_percent_of_the_mean_size": 6.5, "mean_absolute_difference_in_changes_between_members_as_percent_of_their_mean_size": 9.2}}}, {"quantity": "the O 1s shift of the most changed O within 4 Å at charge −1 (with two electrons trapped on metals), with the hole, in eV", "methods_and_checks": ["Plane-wave PAW DFT in VASP 6.6.1, with the potentials In_d, Ga_d_GW, Zn, O and H, at 450 eV, in a periodic amorphous cell of about 72 metal atoms, made self-consistent at the one k-point (¼, ¼, ¼). Each run begins with a rough one in PBEsol, which in a charged cell gives a BRMIX warning, as it starts from neutral atoms. Every run is a single point at a structure that r²SCAN relaxed in our DFT code, in a cell that a learned potential had quenched. A defect's structure is a minimum from a search about one site. It needn't be the lowest there, nor its charge the stable one. The cell has one defect for about 100 O, and a uniform background cancels any charge. Its O are matched to the perfect film's by the least movement, which also names any vacant site, and a distance from the defect is from the nearest of that site and its H. r²SCAN and LAK are meta-GGAs, and HSE06 is a screened hybrid. A shift is a core electron's binding energy, as XPS sees it, less its element's mean in the perfect cell. An initial-state shift has no hole, and is that of the depth of r²SCAN's 1s level, for the metals too. A shift with the hole comes from the cost in total energy of taking an electron from one atom's O 1s, In 3d, Ga 2p or Zn 2p shell and out of the cell, while the valence electrons relax, without spin, and the atoms and the other core electrons are held. That cost less the 1s level's depth is set against its mean over eight O, or two atoms of that metal, drawn at random from the perfect cell, and the difference is added to the initial-state shift. A defect's cell is aligned with the perfect one on the levels of the half of the atoms that lie furthest from the defect. The atoms described are any hydroxyl's O, the nearest metal to any H on metal and, where electrons are trapped, the nearby metal or pair of metals whose spheres gain most s electrons in r²SCAN. Beside an H, those must also match the metals that hold the electrons in our DFT code. If that leaves no O or no metal, the most changed one is added, which is that within 4 Å whose 1s level the defect moves most, up or down. In, Ga and Zn count as bonded to O within 2.65, 2.35 and 2.5 Å, and to H within 2.45, 2.2 and 2.25, and H to O within 1.3. An initial-state shift can have the wrong sign beside a defect: in our first 450 or so defects, r²SCAN's hole added 0.4 to 1.0 eV at a hydroxyl, and took 0.3 to 1.0 eV from a metal with trapped electrons, 0.2 ± 0.1 from a hydride's metal and 0.1 ± 0.2 from an O beside a vacancy. Beside a charged defect that was alone, with no free carriers, the shifts would be roughly 0.2 eV higher for each positive charge and lower for each negative one, which can be 100% of them, and that isn't added. The few drawn atoms leave the zero of the shifts with a hole unsure by about 0.04 eV, or 8% of a shift of 0.5 eV. In five defects' cells, a cutoff of 600 eV or four k-points moved r²SCAN's shifts by at most 0.01 eV, or 2% of their mean size. Between gases, such shifts were within about 5% of those of PySCF with all electrons, though each metal had only two or three gases. No larger cell was tried, and no second code has repeated a film. Against hydroxyls' measured O 1s shifts in eight crystalline hydroxides and oxyhydroxides, r²SCAN's were 14% (0.16 eV) off on average, mostly too small, which passes our bar of 25%. LAK's and HSE06's were 12% off. In amorphous InGaZnO₄, ZnGa₂O₄ and ZnAl₂O₄, seven separations of O 1s from a metal's line, less the same in that metal's own oxide, were 92% (0.23 eV) off in r²SCAN, which misses that bar, though the sources themselves scatter by 0.1 to 0.3 eV. The shifts of metal–metal bonds in GaSe and InSe had the right sign and were 33% too small, but are too few for a test. No shift at a vacancy or a hydride was checked."], "members": [{"member": "cell 1, site 106, O 93 (In3Ga)", "note": "Its form is shallow in r²SCAN, and may ionise in a larger cell. Its form lies over another that a wider search found at its site. Its form is of a sort that in HSE06 is almost never as stable as charge +1, except in Ga-rich films with no In.", "r²SCAN": 0.33, "LAK": 0.3, "HSE06": 0.3}, {"member": "cell 1, site 144, O 127 (In2Ga)", "note": "Its form is shallow in r²SCAN, and may ionise in a larger cell. Its form is of a sort that in HSE06 is almost never as stable as charge +1, except in Ga-rich films with no In.", "r²SCAN": -0.1, "LAK": -0.12, "HSE06": -0.09}, {"member": "cell 1, site 74, O 109 (In2Ga)", "note": "Its form is shallow in r²SCAN, and may ionise in a larger cell. Its form leaves a lasting rearrangement of the film. Its form lies over another that a wider search found at its site. Its form is of a sort that in HSE06 is almost never as stable as charge +1, except in Ga-rich films with no In.", "r²SCAN": 0.5, "LAK": 0.55, "HSE06": 0.52}, {"member": "cell 2, site 107, O 167 (In3)", "note": "Its form lies over another that a wider search found at its site. Its form is of a sort that in HSE06 is almost never as stable as charge +1, except in Ga-rich films with no In.", "r²SCAN": -1.0, "LAK": -1.01, "HSE06": -1.02}, {"member": "cell 2, site 107, from a later search, O 118 (In3)", "note": "Its form is shallow in r²SCAN, and may ionise in a larger cell. Its form lies over another that a wider search found at its site. Its form is of a sort that in HSE06 is almost never as stable as charge +1, except in Ga-rich films with no In.", "r²SCAN": -0.98, "LAK": -1.02, "HSE06": -1.0}, {"member": "cell 2, site 152, O 114 (In3)", "note": "Its form is shallow in r²SCAN, and may ionise in a larger cell. Its form leaves a lasting rearrangement of the film. Its form lies over another that a wider search found at its site. Its form is of a sort that in HSE06 is almost never as stable as charge +1, except in Ga-rich films with no In.", "r²SCAN": -0.9, "LAK": -0.88, "HSE06": -0.91}, {"member": "cell 2, site 152, from a later search, O 128 (In2Ga)", "note": "Its form is shallow in r²SCAN, and may ionise in a larger cell. Its form lies over another that a wider search found at its site. Its form is of a sort that in HSE06 is almost never as stable as charge +1, except in Ga-rich films with no In.", "r²SCAN": -0.24, "LAK": -0.26, "HSE06": -0.25}, {"member": "cell 2, site 155, O 125 (In3Ga)", "note": "Its form is shallow in r²SCAN, and may ionise in a larger cell. Its form lies over another that a wider search found at its site. Its form is of a sort that in HSE06 is almost never as stable as charge +1, except in Ga-rich films with no In.", "r²SCAN": -0.33, "LAK": -0.35, "HSE06": -0.36}, {"member": "cell 3, site 115, O 87 (In2GaZn)", "note": "Its form is shallow in r²SCAN, and may ionise in a larger cell. Its form leaves a lasting rearrangement of the film. Its form is of a sort that in HSE06 is almost never as stable as charge +1, except in Ga-rich films with no In.", "r²SCAN": 0.37, "LAK": 0.38, "HSE06": 0.35}, {"member": "cell 3, site 140, O 143 (InZn3)", "note": "Its form is shallow in r²SCAN, and may ionise in a larger cell. Its form lies over another that a wider search found at its site. Its form is of a sort that in HSE06 is almost never as stable as charge +1, except in Ga-rich films with no In. Its form relaxes to another structure in HSE06.", "r²SCAN": -0.45, "LAK": -0.57, "HSE06": -0.57}, {"member": "cell 3, site 140, from a later search, O 109 (In3Zn)", "note": "Its form is shallow in r²SCAN, and may ionise in a larger cell. Its form is of a sort that in HSE06 is almost never as stable as charge +1, except in Ga-rich films with no In.", "r²SCAN": -0.41, "LAK": -0.43, "HSE06": -0.45}, {"member": "cell 3, site 146, O 102 (InGaZn)", "note": "Its form leaves a lasting rearrangement of the film. Its form lies over another that a wider search found at its site. Its form is of a sort that in HSE06 is almost never as stable as charge +1, except in Ga-rich films with no In.", "r²SCAN": -0.16, "LAK": -0.15, "HSE06": -0.2}, {"member": "cell 3, site 146, from a later search, O 102 (InGaZn)", "note": "Its form is shallow in r²SCAN, and may ionise in a larger cell. Its form lies over another that a wider search found at its site. Its form is of a sort that in HSE06 is almost never as stable as charge +1, except in Ga-rich films with no In. Its form relaxes to another structure in HSE06.", "r²SCAN": -0.62, "LAK": -0.66, "HSE06": -0.69}, {"member": "cell 4, site 132, O 168 (InGa2)", "note": "Its form is shallow in r²SCAN, and may ionise in a larger cell. Its form lies over another that a wider search found at its site. Its form is of a sort that in HSE06 is almost never as stable as charge +1, except in Ga-rich films with no In.", "r²SCAN": -0.14, "LAK": -0.15, "HSE06": -0.16}, {"member": "cell 4, site 132, from a later search, O 168 (Ga2Zn)", "note": "Its form lies over another that a wider search found at its site. Its form is of a sort that in HSE06 is almost never as stable as charge +1, except in Ga-rich films with no In.", "r²SCAN": 0.26, "LAK": 0.27, "HSE06": 0.25}, {"member": "cell 4, site 151, O 145 (In2Ga2)", "note": "Its form is shallow in r²SCAN, and may ionise in a larger cell. Its form is of a sort that in HSE06 is almost never as stable as charge +1, except in Ga-rich films with no In.", "r²SCAN": 0.08, "LAK": 0.06, "HSE06": 0.06}, {"member": "cell 4, site 79, O 98 (GaZn2)", "note": "Its form is shallow in r²SCAN, and may ionise in a larger cell. Its form lies over another that a wider search found at its site. Its form is of a sort that in HSE06 is almost never as stable as charge +1, except in Ga-rich films with no In.", "r²SCAN": -0.24, "LAK": -0.25, "HSE06": -0.29}, {"member": "cell 4, site 79, from a later search, O 90 (InGaZn)", "note": "Its form is shallow in r²SCAN, and may ionise in a larger cell. Its form is of a sort that in HSE06 is almost never as stable as charge +1, except in Ga-rich films with no In.", "r²SCAN": 0.07, "LAK": 0.02, "HSE06": -0.01}, {"member": "cell 5, site 146, O 143 (In2Ga)", "note": "Its form is shallow in r²SCAN, and may ionise in a larger cell. Its form leaves a lasting rearrangement of the film. Its form lies over another that a wider search found at its site. Its form is of a sort that in HSE06 is almost never as stable as charge +1, except in Ga-rich films with no In.", "r²SCAN": 0.26, "LAK": 0.25, "HSE06": 0.28}, {"member": "cell 5, site 146, from a later search, O 153 (InGaZn)", "note": "Its form is shallow in r²SCAN, and may ionise in a larger cell. Its form is of a sort that in HSE06 is almost never as stable as charge +1, except in Ga-rich films with no In.", "r²SCAN": -0.65, "LAK": -0.69, "HSE06": -0.73}, {"member": "cell 5, site 77, O 84 (In2Zn)", "note": "Its form is shallow in r²SCAN, and may ionise in a larger cell. Its form lies over another that a wider search found at its site. Its form is of a sort that in HSE06 is almost never as stable as charge +1, except in Ga-rich films with no In.", "r²SCAN": -0.87, "LAK": -0.89, "HSE06": -0.92}, {"member": "cell 5, site 77, from a later search, O 157 (In2Zn)", "note": "Its form lies over another that a wider search found at its site. Its form is of a sort that in HSE06 is almost never as stable as charge +1, except in Ga-rich films with no In.", "r²SCAN": -0.64, "LAK": -0.65, "HSE06": -0.67}, {"member": "cell 5, site 92, O 120 (In3)", "note": "Its form is shallow in r²SCAN, and may ionise in a larger cell. Its form leaves a lasting rearrangement of the film. Its form is of a sort that in HSE06 is almost never as stable as charge +1, except in Ga-rich films with no In.", "r²SCAN": -0.47, "LAK": -0.46, "HSE06": -0.5}, {"member": "cell 6, site 131, O 105 (In2Ga)", "note": "Its form is shallow in r²SCAN, and may ionise in a larger cell. Its form is of a sort that in HSE06 is almost never as stable as charge +1, except in Ga-rich films with no In.", "r²SCAN": -0.48, "LAK": -0.49, "HSE06": -0.48}, {"member": "cell 6, site 140, O 76 (In2Zn2)", "note": "Its form is shallow in r²SCAN, and may ionise in a larger cell. Its form lies over another that a wider search found at its site. Its form is of a sort that in HSE06 is almost never as stable as charge +1, except in Ga-rich films with no In.", "r²SCAN": 0.17, "LAK": 0.15, "HSE06": 0.19}, {"member": "cell 6, site 140, from a later search, O 159 (In2Zn)", "note": "Its form is of a sort that in HSE06 is almost never as stable as charge +1, except in Ga-rich films with no In.", "r²SCAN": -0.93, "LAK": -0.94, "HSE06": -0.99}, {"member": "cell 6, site 99, O 117 (In2Ga)", "note": "Its form is of a sort that in HSE06 is almost never as stable as charge +1, except in Ga-rich films with no In.", "r²SCAN": -0.23, "LAK": -0.21, "HSE06": -0.23}, {"member": "cell 7, site 149, O 160 (In2Zn2)", "note": "Its form is shallow in r²SCAN, and may ionise in a larger cell. Its form lies over another that a wider search found at its site. Its form is of a sort that in HSE06 is almost never as stable as charge +1, except in Ga-rich films with no In.", "r²SCAN": 0.26, "LAK": 0.2, "HSE06": 0.16}, {"member": "cell 7, site 160, O 143 (InGa2Zn)", "note": "Its form lies over another that a wider search found at its site. Its form is of a sort that in HSE06 is almost never as stable as charge +1, except in Ga-rich films with no In. Its form relaxes to another structure in HSE06.", "r²SCAN": 0.6, "LAK": 0.58, "HSE06": 0.64}, {"member": "cell 7, site 90, O 163 (In3Zn)", "note": "Its form is shallow in r²SCAN, and may ionise in a larger cell. Its form is of a sort that in HSE06 is almost never as stable as charge +1, except in Ga-rich films with no In.", "r²SCAN": 0.1, "LAK": 0.07, "HSE06": 0.1}, {"member": "cell 8, site 126, O 152 (InGaZn)", "note": "Its form is shallow in r²SCAN, and may ionise in a larger cell. Its form lies over another that a wider search found at its site. Its form is of a sort that in HSE06 is almost never as stable as charge +1, except in Ga-rich films with no In.", "r²SCAN": -0.21, "LAK": -0.24, "HSE06": -0.24}, {"member": "cell 8, site 126, from a later search, O 88 (InZn3)", "note": "Its form is of a sort that in HSE06 is almost never as stable as charge +1, except in Ga-rich films with no In.", "r²SCAN": -0.22, "LAK": -0.27, "HSE06": -0.26}, {"member": "cell 8, site 147, O 118 (In3)", "note": "Its form is shallow in r²SCAN, and may ionise in a larger cell. Its form lies over another that a wider search found at its site. Its form is of a sort that in HSE06 is almost never as stable as charge +1, except in Ga-rich films with no In.", "r²SCAN": -0.37, "LAK": -0.37, "HSE06": -0.36}, {"member": "cell 8, site 152, O 154 (In3Zn)", "note": "Its form is shallow in r²SCAN, and may ionise in a larger cell. Its form is of a sort that in HSE06 is almost never as stable as charge +1, except in Ga-rich films with no In.", "r²SCAN": -0.72, "LAK": -0.75, "HSE06": -0.77}], "agreement": {"margin": 0.05, "all methods": {"on_each_member's_sign": {"agree": 33, "disagree": 0, "too_close_to_tell": 1}, "on_each_pair's_order": {"agree": 516, "disagree": 0, "too_close_to_tell": 45}}, "LAK against r²SCAN": {"on_each_member's_sign": {"agree": 33, "disagree": 0, "too_close_to_tell": 1}, "on_each_pair's_order": {"agree": 521, "disagree": 0, "too_close_to_tell": 40}, "mean_difference": -0.0182, "mean_absolute_difference_as_percent_of_the_mean_size": 6.1, "mean_absolute_difference_in_changes_between_members_as_percent_of_their_mean_size": 5.8}, "HSE06 against r²SCAN": {"on_each_member's_sign": {"agree": 33, "disagree": 0, "too_close_to_tell": 1}, "on_each_pair's_order": {"agree": 519, "disagree": 0, "too_close_to_tell": 42}, "mean_difference": -0.0276, "mean_absolute_difference_as_percent_of_the_mean_size": 8.2, "mean_absolute_difference_in_changes_between_members_as_percent_of_their_mean_size": 7.7}}}, {"quantity": "the O 1s shift of the most changed O within 4 Å at charge +1, with the hole, in eV", "methods_and_checks": ["Plane-wave PAW DFT in VASP 6.6.1, with the potentials In_d, Ga_d_GW, Zn, O and H, at 450 eV, in a periodic amorphous cell of about 72 metal atoms, made self-consistent at the one k-point (¼, ¼, ¼). Each run begins with a rough one in PBEsol, which in a charged cell gives a BRMIX warning, as it starts from neutral atoms. Every run is a single point at a structure that r²SCAN relaxed in our DFT code, in a cell that a learned potential had quenched. A defect's structure is a minimum from a search about one site. It needn't be the lowest there, nor its charge the stable one. The cell has one defect for about 100 O, and a uniform background cancels any charge. Its O are matched to the perfect film's by the least movement, which also names any vacant site, and a distance from the defect is from the nearest of that site and its H. r²SCAN and LAK are meta-GGAs, and HSE06 is a screened hybrid. A shift is a core electron's binding energy, as XPS sees it, less its element's mean in the perfect cell. An initial-state shift has no hole, and is that of the depth of r²SCAN's 1s level, for the metals too. A shift with the hole comes from the cost in total energy of taking an electron from one atom's O 1s, In 3d, Ga 2p or Zn 2p shell and out of the cell, while the valence electrons relax, without spin, and the atoms and the other core electrons are held. That cost less the 1s level's depth is set against its mean over eight O, or two atoms of that metal, drawn at random from the perfect cell, and the difference is added to the initial-state shift. A defect's cell is aligned with the perfect one on the levels of the half of the atoms that lie furthest from the defect. The atoms described are any hydroxyl's O, the nearest metal to any H on metal and, where electrons are trapped, the nearby metal or pair of metals whose spheres gain most s electrons in r²SCAN. Beside an H, those must also match the metals that hold the electrons in our DFT code. If that leaves no O or no metal, the most changed one is added, which is that within 4 Å whose 1s level the defect moves most, up or down. In, Ga and Zn count as bonded to O within 2.65, 2.35 and 2.5 Å, and to H within 2.45, 2.2 and 2.25, and H to O within 1.3. An initial-state shift can have the wrong sign beside a defect: in our first 450 or so defects, r²SCAN's hole added 0.4 to 1.0 eV at a hydroxyl, and took 0.3 to 1.0 eV from a metal with trapped electrons, 0.2 ± 0.1 from a hydride's metal and 0.1 ± 0.2 from an O beside a vacancy. Beside a charged defect that was alone, with no free carriers, the shifts would be roughly 0.2 eV higher for each positive charge and lower for each negative one, which can be 100% of them, and that isn't added. The few drawn atoms leave the zero of the shifts with a hole unsure by about 0.04 eV, or 8% of a shift of 0.5 eV. In five defects' cells, a cutoff of 600 eV or four k-points moved r²SCAN's shifts by at most 0.01 eV, or 2% of their mean size. Between gases, such shifts were within about 5% of those of PySCF with all electrons, though each metal had only two or three gases. No larger cell was tried, and no second code has repeated a film. Against hydroxyls' measured O 1s shifts in eight crystalline hydroxides and oxyhydroxides, r²SCAN's were 14% (0.16 eV) off on average, mostly too small, which passes our bar of 25%. LAK's and HSE06's were 12% off. In amorphous InGaZnO₄, ZnGa₂O₄ and ZnAl₂O₄, seven separations of O 1s from a metal's line, less the same in that metal's own oxide, were 92% (0.23 eV) off in r²SCAN, which misses that bar, though the sources themselves scatter by 0.1 to 0.3 eV. The shifts of metal–metal bonds in GaSe and InSe had the right sign and were 33% too small, but are too few for a test. No shift at a vacancy or a hydride was checked."], "members": [{"member": "cell 1, site 106, O 93 (In3Ga)", "r²SCAN": 0.54, "LAK": 0.54, "HSE06": 0.58}, {"member": "cell 1, site 144, O 101 (In2GaZn)", "r²SCAN": 0.29, "LAK": 0.28, "HSE06": 0.29}, {"member": "cell 1, site 74, O 109 (In2Ga)", "r²SCAN": 0.6, "LAK": 0.66, "HSE06": 0.63}, {"member": "cell 2, site 107, O 90 (In3Ga)", "note": "Its form leaves a lasting rearrangement of the film.", "r²SCAN": 0.76, "LAK": 0.8, "HSE06": 0.8}, {"member": "cell 2, site 152, O 124 (In2Zn)", "r²SCAN": -0.03, "LAK": -0.02, "HSE06": -0.02}, {"member": "cell 2, site 155, O 120 (Ga2Zn2)", "r²SCAN": 0.87, "LAK": 0.84, "HSE06": 0.88}, {"member": "cell 3, site 115, O 111 (In3Ga)", "r²SCAN": 0.18, "LAK": 0.16, "HSE06": 0.19}, {"member": "cell 3, site 140, O 79 (InGaZn2)", "r²SCAN": -0.17, "LAK": -0.2, "HSE06": -0.22}, {"member": "cell 3, site 146, O 161 (InGa2Zn)", "note": "Its form leaves a lasting rearrangement of the film.", "r²SCAN": 0.38, "LAK": 0.38, "HSE06": 0.37}, {"member": "cell 4, site 132, O 168 (Ga3Zn)", "r²SCAN": 0.3, "LAK": 0.32, "HSE06": 0.3}, {"member": "cell 4, site 151, O 145 (InGa2)", "r²SCAN": 0.31, "LAK": 0.34, "HSE06": 0.32}, {"member": "cell 4, site 79, O 156 (In2Zn2)", "r²SCAN": 0.16, "LAK": 0.18, "HSE06": 0.14}, {"member": "cell 5, site 146, O 161 (In2GaZn)", "r²SCAN": -0.05, "LAK": -0.08, "HSE06": -0.08}, {"member": "cell 5, site 77, O 93 (In2Zn2)", "r²SCAN": 0.77, "LAK": 0.76, "HSE06": 0.77}, {"member": "cell 5, site 92, O 123 (In3Ga)", "r²SCAN": 0.54, "LAK": 0.58, "HSE06": 0.56}, {"member": "cell 6, site 131, O 117 (In3Ga)", "r²SCAN": 0.31, "LAK": 0.32, "HSE06": 0.35}, {"member": "cell 6, site 140, O 101 (In2Ga)", "r²SCAN": 0.1, "LAK": 0.12, "HSE06": 0.12}, {"member": "cell 6, site 99, O 144 (InGaZn)", "note": "Its form leaves a lasting rearrangement of the film.", "r²SCAN": -0.53, "LAK": -0.51, "HSE06": -0.56}, {"member": "cell 7, site 149, O 160 (In2Zn2)", "note": "Its form leaves a lasting rearrangement of the film.", "r²SCAN": 0.1, "LAK": 0.08, "HSE06": 0.08}, {"member": "cell 7, site 160, O 122 (In2GaZn)", "r²SCAN": 0.72, "LAK": 0.73, "HSE06": 0.77}, {"member": "cell 7, site 90, O 102 (In2GaZn)", "r²SCAN": 0.01, "LAK": -0.01, "HSE06": -0.01}, {"member": "cell 8, site 126, O 137 (InGa2Zn)", "r²SCAN": 0.56, "LAK": 0.54, "HSE06": 0.58}, {"member": "cell 8, site 147, O 91 (InGa2)", "r²SCAN": -0.28, "LAK": -0.29, "HSE06": -0.31}, {"member": "cell 8, site 152, O 154 (In3Zn)", "r²SCAN": -0.28, "LAK": -0.31, "HSE06": -0.29}], "agreement": {"margin": 0.05, "all methods": {"on_each_member's_sign": {"agree": 21, "disagree": 0, "too_close_to_tell": 3}, "on_each_pair's_order": {"agree": 252, "disagree": 0, "too_close_to_tell": 24}}, "LAK against r²SCAN": {"on_each_member's_sign": {"agree": 21, "disagree": 0, "too_close_to_tell": 3}, "on_each_pair's_order": {"agree": 255, "disagree": 0, "too_close_to_tell": 21}, "mean_difference": 0.00208, "mean_absolute_difference_as_percent_of_the_mean_size": 5.8, "mean_absolute_difference_in_changes_between_members_as_percent_of_their_mean_size": 6.8}, "HSE06 against r²SCAN": {"on_each_member's_sign": {"agree": 21, "disagree": 0, "too_close_to_tell": 3}, "on_each_pair's_order": {"agree": 254, "disagree": 0, "too_close_to_tell": 22}, "mean_difference": 0.00333, "mean_absolute_difference_as_percent_of_the_mean_size": 5.9, "mean_absolute_difference_in_changes_between_members_as_percent_of_their_mean_size": 7.1}}}, {"quantity": "the Zn 2p shift of the nearest metal to an H on metal at charge −1 (with two electrons trapped on metals), with the hole, in eV", "methods_and_checks": ["Plane-wave PAW DFT in VASP 6.6.1, with the potentials In_d, Ga_d_GW, Zn, O and H, at 450 eV, in a periodic amorphous cell of about 72 metal atoms, made self-consistent at the one k-point (¼, ¼, ¼). Each run begins with a rough one in PBEsol, which in a charged cell gives a BRMIX warning, as it starts from neutral atoms. Every run is a single point at a structure that r²SCAN relaxed in our DFT code, in a cell that a learned potential had quenched. A defect's structure is a minimum from a search about one site. It needn't be the lowest there, nor its charge the stable one. The cell has one defect for about 100 O, and a uniform background cancels any charge. Its O are matched to the perfect film's by the least movement, which also names any vacant site, and a distance from the defect is from the nearest of that site and its H. r²SCAN and LAK are meta-GGAs, and HSE06 is a screened hybrid. A shift is a core electron's binding energy, as XPS sees it, less its element's mean in the perfect cell. An initial-state shift has no hole, and is that of the depth of r²SCAN's 1s level, for the metals too. A shift with the hole comes from the cost in total energy of taking an electron from one atom's O 1s, In 3d, Ga 2p or Zn 2p shell and out of the cell, while the valence electrons relax, without spin, and the atoms and the other core electrons are held. That cost less the 1s level's depth is set against its mean over eight O, or two atoms of that metal, drawn at random from the perfect cell, and the difference is added to the initial-state shift. A defect's cell is aligned with the perfect one on the levels of the half of the atoms that lie furthest from the defect. The atoms described are any hydroxyl's O, the nearest metal to any H on metal and, where electrons are trapped, the nearby metal or pair of metals whose spheres gain most s electrons in r²SCAN. Beside an H, those must also match the metals that hold the electrons in our DFT code. If that leaves no O or no metal, the most changed one is added, which is that within 4 Å whose 1s level the defect moves most, up or down. In, Ga and Zn count as bonded to O within 2.65, 2.35 and 2.5 Å, and to H within 2.45, 2.2 and 2.25, and H to O within 1.3. An initial-state shift can have the wrong sign beside a defect: in our first 450 or so defects, r²SCAN's hole added 0.4 to 1.0 eV at a hydroxyl, and took 0.3 to 1.0 eV from a metal with trapped electrons, 0.2 ± 0.1 from a hydride's metal and 0.1 ± 0.2 from an O beside a vacancy. Beside a charged defect that was alone, with no free carriers, the shifts would be roughly 0.2 eV higher for each positive charge and lower for each negative one, which can be 100% of them, and that isn't added. The few drawn atoms leave the zero of the shifts with a hole unsure by about 0.04 eV, or 8% of a shift of 0.5 eV. In five defects' cells, a cutoff of 600 eV or four k-points moved r²SCAN's shifts by at most 0.01 eV, or 2% of their mean size. Between gases, such shifts were within about 5% of those of PySCF with all electrons, though each metal had only two or three gases. No larger cell was tried, and no second code has repeated a film. Against hydroxyls' measured O 1s shifts in eight crystalline hydroxides and oxyhydroxides, r²SCAN's were 14% (0.16 eV) off on average, mostly too small, which passes our bar of 25%. LAK's and HSE06's were 12% off. In amorphous InGaZnO₄, ZnGa₂O₄ and ZnAl₂O₄, seven separations of O 1s from a metal's line, less the same in that metal's own oxide, were 92% (0.23 eV) off in r²SCAN, which misses that bar, though the sources themselves scatter by 0.1 to 0.3 eV. The shifts of metal–metal bonds in GaSe and InSe had the right sign and were 33% too small, but are too few for a test. No shift at a vacancy or a hydride was checked."], "members": [{"member": "cell 1, site 144, Zn 55 (3 O and 1 H)", "note": "Its form is shallow in r²SCAN, and may ionise in a larger cell. Its form is of a sort that in HSE06 is almost never as stable as charge +1, except in Ga-rich films with no In.", "r²SCAN": 0.24, "LAK": 0.25, "HSE06": 0.25}, {"member": "cell 1, site 74, Zn 58 (3 O and 1 H)", "note": "Its form is shallow in r²SCAN, and may ionise in a larger cell. Its form leaves a lasting rearrangement of the film. Its form lies over another that a wider search found at its site. Its form is of a sort that in HSE06 is almost never as stable as charge +1, except in Ga-rich films with no In.", "r²SCAN": -0.11, "LAK": -0.12, "HSE06": -0.13}, {"member": "cell 2, site 107, Zn 57 (3 O and 1 H)", "note": "Its form lies over another that a wider search found at its site. Its form is of a sort that in HSE06 is almost never as stable as charge +1, except in Ga-rich films with no In.", "r²SCAN": 0.09, "LAK": 0.0, "HSE06": 0.1}, {"member": "cell 2, site 107, from a later search, Zn 57 (3 O and 1 H)", "note": "Its form is shallow in r²SCAN, and may ionise in a larger cell. Its form lies over another that a wider search found at its site. Its form is of a sort that in HSE06 is almost never as stable as charge +1, except in Ga-rich films with no In.", "r²SCAN": 0.01, "LAK": -0.1, "HSE06": 0.01}, {"member": "cell 3, site 140, from a later search, Zn 60 (4 O and 1 H)", "note": "Its form is shallow in r²SCAN, and may ionise in a larger cell. Its form is of a sort that in HSE06 is almost never as stable as charge +1, except in Ga-rich films with no In.", "r²SCAN": -0.14, "LAK": -0.16, "HSE06": -0.17}, {"member": "cell 3, site 146, Zn 64 (3 O and 1 H)", "note": "Its form leaves a lasting rearrangement of the film. Its form lies over another that a wider search found at its site. Its form is of a sort that in HSE06 is almost never as stable as charge +1, except in Ga-rich films with no In.", "r²SCAN": 0.21, "LAK": 0.2, "HSE06": 0.22}, {"member": "cell 4, site 132, Zn 57 (3 O and 1 H)", "note": "Its form is shallow in r²SCAN, and may ionise in a larger cell. Its form lies over another that a wider search found at its site. Its form is of a sort that in HSE06 is almost never as stable as charge +1, except in Ga-rich films with no In.", "r²SCAN": 0.27, "LAK": 0.29, "HSE06": 0.29}, {"member": "cell 4, site 132, from a later search, Zn 67 (4 O and 1 H)", "note": "Its form lies over another that a wider search found at its site. Its form is of a sort that in HSE06 is almost never as stable as charge +1, except in Ga-rich films with no In.", "r²SCAN": -0.24, "LAK": -0.24, "HSE06": -0.28}, {"member": "cell 4, site 151, Zn 58 (3 O and 1 H)", "note": "Its form is shallow in r²SCAN, and may ionise in a larger cell. Its form is of a sort that in HSE06 is almost never as stable as charge +1, except in Ga-rich films with no In.", "r²SCAN": 0.42, "LAK": 0.44, "HSE06": 0.39}, {"member": "cell 5, site 146, from a later search, Zn 54 (4 O and 1 H)", "note": "Its form is shallow in r²SCAN, and may ionise in a larger cell. Its form is of a sort that in HSE06 is almost never as stable as charge +1, except in Ga-rich films with no In.", "r²SCAN": -0.17, "LAK": -0.18, "HSE06": -0.24}, {"member": "cell 6, site 140, Zn 60 (4 O and 1 H)", "note": "Its form is shallow in r²SCAN, and may ionise in a larger cell. Its form lies over another that a wider search found at its site. Its form is of a sort that in HSE06 is almost never as stable as charge +1, except in Ga-rich films with no In.", "r²SCAN": -0.3, "LAK": -0.33, "HSE06": -0.34}, {"member": "cell 6, site 140, from a later search, Zn 69 (3 O and 1 H)", "note": "Its form is of a sort that in HSE06 is almost never as stable as charge +1, except in Ga-rich films with no In.", "r²SCAN": -0.48, "LAK": -0.53, "HSE06": -0.53}, {"member": "cell 7, site 149, Zn 67 (3 O and 1 H)", "note": "Its form is shallow in r²SCAN, and may ionise in a larger cell. Its form lies over another that a wider search found at its site. Its form is of a sort that in HSE06 is almost never as stable as charge +1, except in Ga-rich films with no In.", "r²SCAN": 0.31, "LAK": 0.29, "HSE06": 0.28}], "agreement": {"margin": 0.05, "all methods": {"on_each_member's_sign": {"agree": 11, "disagree": 0, "too_close_to_tell": 2}, "on_each_pair's_order": {"agree": 70, "disagree": 0, "too_close_to_tell": 8}}, "LAK against r²SCAN": {"on_each_member's_sign": {"agree": 11, "disagree": 0, "too_close_to_tell": 2}, "on_each_pair's_order": {"agree": 71, "disagree": 0, "too_close_to_tell": 7}, "mean_difference": -0.0231, "mean_absolute_difference_as_percent_of_the_mean_size": 13.4, "mean_absolute_difference_in_changes_between_members_as_percent_of_their_mean_size": 13.4}, "HSE06 against r²SCAN": {"on_each_member's_sign": {"agree": 12, "disagree": 0, "too_close_to_tell": 1}, "on_each_pair's_order": {"agree": 71, "disagree": 0, "too_close_to_tell": 7}, "mean_difference": -0.02, "mean_absolute_difference_as_percent_of_the_mean_size": 12.0, "mean_absolute_difference_in_changes_between_members_as_percent_of_their_mean_size": 10.0}}}, {"quantity": "the Zn 2p shift of the nearest metal to an H on metal at charge +1, with the hole, in eV", "methods_and_checks": ["Plane-wave PAW DFT in VASP 6.6.1, with the potentials In_d, Ga_d_GW, Zn, O and H, at 450 eV, in a periodic amorphous cell of about 72 metal atoms, made self-consistent at the one k-point (¼, ¼, ¼). Each run begins with a rough one in PBEsol, which in a charged cell gives a BRMIX warning, as it starts from neutral atoms. Every run is a single point at a structure that r²SCAN relaxed in our DFT code, in a cell that a learned potential had quenched. A defect's structure is a minimum from a search about one site. It needn't be the lowest there, nor its charge the stable one. The cell has one defect for about 100 O, and a uniform background cancels any charge. Its O are matched to the perfect film's by the least movement, which also names any vacant site, and a distance from the defect is from the nearest of that site and its H. r²SCAN and LAK are meta-GGAs, and HSE06 is a screened hybrid. A shift is a core electron's binding energy, as XPS sees it, less its element's mean in the perfect cell. An initial-state shift has no hole, and is that of the depth of r²SCAN's 1s level, for the metals too. A shift with the hole comes from the cost in total energy of taking an electron from one atom's O 1s, In 3d, Ga 2p or Zn 2p shell and out of the cell, while the valence electrons relax, without spin, and the atoms and the other core electrons are held. That cost less the 1s level's depth is set against its mean over eight O, or two atoms of that metal, drawn at random from the perfect cell, and the difference is added to the initial-state shift. A defect's cell is aligned with the perfect one on the levels of the half of the atoms that lie furthest from the defect. The atoms described are any hydroxyl's O, the nearest metal to any H on metal and, where electrons are trapped, the nearby metal or pair of metals whose spheres gain most s electrons in r²SCAN. Beside an H, those must also match the metals that hold the electrons in our DFT code. If that leaves no O or no metal, the most changed one is added, which is that within 4 Å whose 1s level the defect moves most, up or down. In, Ga and Zn count as bonded to O within 2.65, 2.35 and 2.5 Å, and to H within 2.45, 2.2 and 2.25, and H to O within 1.3. An initial-state shift can have the wrong sign beside a defect: in our first 450 or so defects, r²SCAN's hole added 0.4 to 1.0 eV at a hydroxyl, and took 0.3 to 1.0 eV from a metal with trapped electrons, 0.2 ± 0.1 from a hydride's metal and 0.1 ± 0.2 from an O beside a vacancy. Beside a charged defect that was alone, with no free carriers, the shifts would be roughly 0.2 eV higher for each positive charge and lower for each negative one, which can be 100% of them, and that isn't added. The few drawn atoms leave the zero of the shifts with a hole unsure by about 0.04 eV, or 8% of a shift of 0.5 eV. In five defects' cells, a cutoff of 600 eV or four k-points moved r²SCAN's shifts by at most 0.01 eV, or 2% of their mean size. Between gases, such shifts were within about 5% of those of PySCF with all electrons, though each metal had only two or three gases. No larger cell was tried, and no second code has repeated a film. Against hydroxyls' measured O 1s shifts in eight crystalline hydroxides and oxyhydroxides, r²SCAN's were 14% (0.16 eV) off on average, mostly too small, which passes our bar of 25%. LAK's and HSE06's were 12% off. In amorphous InGaZnO₄, ZnGa₂O₄ and ZnAl₂O₄, seven separations of O 1s from a metal's line, less the same in that metal's own oxide, were 92% (0.23 eV) off in r²SCAN, which misses that bar, though the sources themselves scatter by 0.1 to 0.3 eV. The shifts of metal–metal bonds in GaSe and InSe had the right sign and were 33% too small, but are too few for a test. No shift at a vacancy or a hydride was checked."], "members": [{"member": "cell 1, site 144, Zn 55 (3 O and 1 H)", "r²SCAN": 0.25, "LAK": 0.26, "HSE06": 0.26}, {"member": "cell 1, site 74, Zn 69 (3 O and 1 H)", "r²SCAN": 0.83, "LAK": 0.89, "HSE06": 0.85}, {"member": "cell 3, site 115, Zn 58 (3 O and 1 H)", "r²SCAN": 0.39, "LAK": 0.36, "HSE06": 0.42}, {"member": "cell 3, site 146, Zn 64 (3 O and 1 H)", "note": "Its form leaves a lasting rearrangement of the film.", "r²SCAN": 0.32, "LAK": 0.33, "HSE06": 0.33}, {"member": "cell 4, site 132, Zn 57 (4 O and 1 H)", "r²SCAN": 0.18, "LAK": 0.2, "HSE06": 0.18}, {"member": "cell 5, site 77, Zn 68 (4 O and 1 H)", "r²SCAN": 0.54, "LAK": 0.6, "HSE06": 0.55}, {"member": "cell 8, site 147, Zn 65 (4 O and 1 H)", "r²SCAN": 0.41, "LAK": 0.42, "HSE06": 0.44}], "agreement": {"margin": 0.05, "all methods": {"on_each_member's_sign": {"agree": 7, "disagree": 0}, "on_each_pair's_order": {"agree": 19, "disagree": 0, "too_close_to_tell": 2}}, "LAK against r²SCAN": {"on_each_member's_sign": {"agree": 7, "disagree": 0}, "on_each_pair's_order": {"agree": 19, "disagree": 0, "too_close_to_tell": 2}, "mean_difference": 0.02, "mean_absolute_difference_as_percent_of_the_mean_size": 6.8, "mean_absolute_difference_in_changes_between_members_as_percent_of_their_mean_size": 14.5}, "HSE06 against r²SCAN": {"on_each_member's_sign": {"agree": 7, "disagree": 0}, "on_each_pair's_order": {"agree": 20, "disagree": 0, "too_close_to_tell": 1}, "mean_difference": 0.0157, "mean_absolute_difference_as_percent_of_the_mean_size": 3.8, "mean_absolute_difference_in_changes_between_members_as_percent_of_their_mean_size": 5.3}}}, {"quantity": "the Zn 2p shift of a metal with a share of the trapped electrons at charge −1 (with two electrons trapped on metals), with the hole, in eV", "methods_and_checks": ["Plane-wave PAW DFT in VASP 6.6.1, with the potentials In_d, Ga_d_GW, Zn, O and H, at 450 eV, in a periodic amorphous cell of about 72 metal atoms, made self-consistent at the one k-point (¼, ¼, ¼). Each run begins with a rough one in PBEsol, which in a charged cell gives a BRMIX warning, as it starts from neutral atoms. Every run is a single point at a structure that r²SCAN relaxed in our DFT code, in a cell that a learned potential had quenched. A defect's structure is a minimum from a search about one site. It needn't be the lowest there, nor its charge the stable one. The cell has one defect for about 100 O, and a uniform background cancels any charge. Its O are matched to the perfect film's by the least movement, which also names any vacant site, and a distance from the defect is from the nearest of that site and its H. r²SCAN and LAK are meta-GGAs, and HSE06 is a screened hybrid. A shift is a core electron's binding energy, as XPS sees it, less its element's mean in the perfect cell. An initial-state shift has no hole, and is that of the depth of r²SCAN's 1s level, for the metals too. A shift with the hole comes from the cost in total energy of taking an electron from one atom's O 1s, In 3d, Ga 2p or Zn 2p shell and out of the cell, while the valence electrons relax, without spin, and the atoms and the other core electrons are held. That cost less the 1s level's depth is set against its mean over eight O, or two atoms of that metal, drawn at random from the perfect cell, and the difference is added to the initial-state shift. A defect's cell is aligned with the perfect one on the levels of the half of the atoms that lie furthest from the defect. The atoms described are any hydroxyl's O, the nearest metal to any H on metal and, where electrons are trapped, the nearby metal or pair of metals whose spheres gain most s electrons in r²SCAN. Beside an H, those must also match the metals that hold the electrons in our DFT code. If that leaves no O or no metal, the most changed one is added, which is that within 4 Å whose 1s level the defect moves most, up or down. In, Ga and Zn count as bonded to O within 2.65, 2.35 and 2.5 Å, and to H within 2.45, 2.2 and 2.25, and H to O within 1.3. An initial-state shift can have the wrong sign beside a defect: in our first 450 or so defects, r²SCAN's hole added 0.4 to 1.0 eV at a hydroxyl, and took 0.3 to 1.0 eV from a metal with trapped electrons, 0.2 ± 0.1 from a hydride's metal and 0.1 ± 0.2 from an O beside a vacancy. Beside a charged defect that was alone, with no free carriers, the shifts would be roughly 0.2 eV higher for each positive charge and lower for each negative one, which can be 100% of them, and that isn't added. The few drawn atoms leave the zero of the shifts with a hole unsure by about 0.04 eV, or 8% of a shift of 0.5 eV. In five defects' cells, a cutoff of 600 eV or four k-points moved r²SCAN's shifts by at most 0.01 eV, or 2% of their mean size. Between gases, such shifts were within about 5% of those of PySCF with all electrons, though each metal had only two or three gases. No larger cell was tried, and no second code has repeated a film. Against hydroxyls' measured O 1s shifts in eight crystalline hydroxides and oxyhydroxides, r²SCAN's were 14% (0.16 eV) off on average, mostly too small, which passes our bar of 25%. LAK's and HSE06's were 12% off. In amorphous InGaZnO₄, ZnGa₂O₄ and ZnAl₂O₄, seven separations of O 1s from a metal's line, less the same in that metal's own oxide, were 92% (0.23 eV) off in r²SCAN, which misses that bar, though the sources themselves scatter by 0.1 to 0.3 eV. The shifts of metal–metal bonds in GaSe and InSe had the right sign and were 33% too small, but are too few for a test. No shift at a vacancy or a hydride was checked."], "members": [{"member": "cell 1, site 74, Zn 69 (2 O and 1 H)", "note": "Its form is shallow in r²SCAN, and may ionise in a larger cell. Its form leaves a lasting rearrangement of the film. Its form lies over another that a wider search found at its site. Its form is of a sort that in HSE06 is almost never as stable as charge +1, except in Ga-rich films with no In.", "r²SCAN": 0.24, "LAK": 0.21, "HSE06": 0.19}, {"member": "cell 3, site 146, from a later search, Zn 64 (2 O and 1 H)", "note": "Its form is shallow in r²SCAN, and may ionise in a larger cell. Its form lies over another that a wider search found at its site. Its form is of a sort that in HSE06 is almost never as stable as charge +1, except in Ga-rich films with no In. Its form relaxes to another structure in HSE06.", "r²SCAN": 0.34, "LAK": 0.31, "HSE06": 0.32}, {"member": "cell 5, site 77, Zn 68 (2 O and 1 H)", "note": "Its form is shallow in r²SCAN, and may ionise in a larger cell. Its form lies over another that a wider search found at its site. Its form is of a sort that in HSE06 is almost never as stable as charge +1, except in Ga-rich films with no In.", "r²SCAN": 0.26, "LAK": 0.19, "HSE06": 0.2}, {"member": "cell 5, site 77, from a later search, Zn 68 (3 O)", "note": "Its form lies over another that a wider search found at its site. Its form is of a sort that in HSE06 is almost never as stable as charge +1, except in Ga-rich films with no In.", "r²SCAN": 0.41, "LAK": 0.39, "HSE06": 0.4}, {"member": "cell 5, site 92, Zn 65 (3 O)", "note": "Its form is shallow in r²SCAN, and may ionise in a larger cell. Its form leaves a lasting rearrangement of the film. Its form is of a sort that in HSE06 is almost never as stable as charge +1, except in Ga-rich films with no In.", "r²SCAN": -0.23, "LAK": -0.28, "HSE06": -0.35}], "agreement": {"margin": 0.05, "all methods": {"on_each_member's_sign": {"agree": 5, "disagree": 0}, "on_each_pair's_order": {"agree": 9, "disagree": 0, "too_close_to_tell": 1}}, "LAK against r²SCAN": {"on_each_member's_sign": {"agree": 5, "disagree": 0}, "on_each_pair's_order": {"agree": 9, "disagree": 0, "too_close_to_tell": 1}, "mean_difference": -0.04, "mean_absolute_difference_as_percent_of_the_mean_size": 13.5, "mean_absolute_difference_in_changes_between_members_as_percent_of_their_mean_size": 8.7}, "HSE06 against r²SCAN": {"on_each_member's_sign": {"agree": 5, "disagree": 0}, "on_each_pair's_order": {"agree": 9, "disagree": 0, "too_close_to_tell": 1}, "mean_difference": -0.052, "mean_absolute_difference_as_percent_of_the_mean_size": 17.6, "mean_absolute_difference_in_changes_between_members_as_percent_of_their_mean_size": 18.8}}}, {"quantity": "the Ga 2p shift of a metal with a share of the trapped electrons at charge −1 (with two electrons trapped on metals), with the hole, in eV", "methods_and_checks": ["Plane-wave PAW DFT in VASP 6.6.1, with the potentials In_d, Ga_d_GW, Zn, O and H, at 450 eV, in a periodic amorphous cell of about 72 metal atoms, made self-consistent at the one k-point (¼, ¼, ¼). Each run begins with a rough one in PBEsol, which in a charged cell gives a BRMIX warning, as it starts from neutral atoms. Every run is a single point at a structure that r²SCAN relaxed in our DFT code, in a cell that a learned potential had quenched. A defect's structure is a minimum from a search about one site. It needn't be the lowest there, nor its charge the stable one. The cell has one defect for about 100 O, and a uniform background cancels any charge. Its O are matched to the perfect film's by the least movement, which also names any vacant site, and a distance from the defect is from the nearest of that site and its H. r²SCAN and LAK are meta-GGAs, and HSE06 is a screened hybrid. A shift is a core electron's binding energy, as XPS sees it, less its element's mean in the perfect cell. An initial-state shift has no hole, and is that of the depth of r²SCAN's 1s level, for the metals too. A shift with the hole comes from the cost in total energy of taking an electron from one atom's O 1s, In 3d, Ga 2p or Zn 2p shell and out of the cell, while the valence electrons relax, without spin, and the atoms and the other core electrons are held. That cost less the 1s level's depth is set against its mean over eight O, or two atoms of that metal, drawn at random from the perfect cell, and the difference is added to the initial-state shift. A defect's cell is aligned with the perfect one on the levels of the half of the atoms that lie furthest from the defect. The atoms described are any hydroxyl's O, the nearest metal to any H on metal and, where electrons are trapped, the nearby metal or pair of metals whose spheres gain most s electrons in r²SCAN. Beside an H, those must also match the metals that hold the electrons in our DFT code. If that leaves no O or no metal, the most changed one is added, which is that within 4 Å whose 1s level the defect moves most, up or down. In, Ga and Zn count as bonded to O within 2.65, 2.35 and 2.5 Å, and to H within 2.45, 2.2 and 2.25, and H to O within 1.3. An initial-state shift can have the wrong sign beside a defect: in our first 450 or so defects, r²SCAN's hole added 0.4 to 1.0 eV at a hydroxyl, and took 0.3 to 1.0 eV from a metal with trapped electrons, 0.2 ± 0.1 from a hydride's metal and 0.1 ± 0.2 from an O beside a vacancy. Beside a charged defect that was alone, with no free carriers, the shifts would be roughly 0.2 eV higher for each positive charge and lower for each negative one, which can be 100% of them, and that isn't added. The few drawn atoms leave the zero of the shifts with a hole unsure by about 0.04 eV, or 8% of a shift of 0.5 eV. In five defects' cells, a cutoff of 600 eV or four k-points moved r²SCAN's shifts by at most 0.01 eV, or 2% of their mean size. Between gases, such shifts were within about 5% of those of PySCF with all electrons, though each metal had only two or three gases. No larger cell was tried, and no second code has repeated a film. Against hydroxyls' measured O 1s shifts in eight crystalline hydroxides and oxyhydroxides, r²SCAN's were 14% (0.16 eV) off on average, mostly too small, which passes our bar of 25%. LAK's and HSE06's were 12% off. In amorphous InGaZnO₄, ZnGa₂O₄ and ZnAl₂O₄, seven separations of O 1s from a metal's line, less the same in that metal's own oxide, were 92% (0.23 eV) off in r²SCAN, which misses that bar, though the sources themselves scatter by 0.1 to 0.3 eV. The shifts of metal–metal bonds in GaSe and InSe had the right sign and were 33% too small, but are too few for a test. No shift at a vacancy or a hydride was checked."], "members": [{"member": "cell 2, site 107, Ga 40 (3 O)", "note": "Its form lies over another that a wider search found at its site. Its form is of a sort that in HSE06 is almost never as stable as charge +1, except in Ga-rich films with no In.", "r²SCAN": -0.31, "LAK": -0.34, "HSE06": -0.33}, {"member": "cell 2, site 152, from a later search, Ga 49 (3 O)", "note": "Its form is shallow in r²SCAN, and may ionise in a larger cell. Its form lies over another that a wider search found at its site. Its form is of a sort that in HSE06 is almost never as stable as charge +1, except in Ga-rich films with no In.", "r²SCAN": -0.37, "LAK": -0.44, "HSE06": -0.36}, {"member": "cell 2, site 155, Ga 46 (3 O)", "note": "Its form is shallow in r²SCAN, and may ionise in a larger cell. Its form lies over another that a wider search found at its site. Its form is of a sort that in HSE06 is almost never as stable as charge +1, except in Ga-rich films with no In.", "r²SCAN": -0.4, "LAK": -0.43, "HSE06": -0.43}, {"member": "cell 3, site 140, Ga 36 (3 O)", "note": "Its form is shallow in r²SCAN, and may ionise in a larger cell. Its form lies over another that a wider search found at its site. Its form is of a sort that in HSE06 is almost never as stable as charge +1, except in Ga-rich films with no In. Its form relaxes to another structure in HSE06.", "r²SCAN": -0.71, "LAK": -0.76, "HSE06": -0.79}, {"member": "cell 3, site 140, from a later search, Ga 38 (3 O)", "note": "Its form is shallow in r²SCAN, and may ionise in a larger cell. Its form is of a sort that in HSE06 is almost never as stable as charge +1, except in Ga-rich films with no In.", "r²SCAN": -0.39, "LAK": -0.4, "HSE06": -0.43}, {"member": "cell 3, site 146, Ga 45 (3 O)", "note": "Its form leaves a lasting rearrangement of the film. Its form lies over another that a wider search found at its site. Its form is of a sort that in HSE06 is almost never as stable as charge +1, except in Ga-rich films with no In.", "r²SCAN": -0.59, "LAK": -0.66, "HSE06": -0.64}, {"member": "cell 3, site 146, Ga 46 (2 O and 1 H)", "note": "Its form leaves a lasting rearrangement of the film. Its form lies over another that a wider search found at its site. Its form is of a sort that in HSE06 is almost never as stable as charge +1, except in Ga-rich films with no In.", "r²SCAN": 0.02, "LAK": 0.04, "HSE06": 0.03}, {"member": "cell 3, site 146, from a later search, Ga 46 (3 O)", "note": "Its form is shallow in r²SCAN, and may ionise in a larger cell. Its form lies over another that a wider search found at its site. Its form is of a sort that in HSE06 is almost never as stable as charge +1, except in Ga-rich films with no In. Its form relaxes to another structure in HSE06.", "r²SCAN": -0.4, "LAK": -0.4, "HSE06": -0.42}, {"member": "cell 4, site 132, Ga 38 (3 O)", "note": "Its form is shallow in r²SCAN, and may ionise in a larger cell. Its form lies over another that a wider search found at its site. Its form is of a sort that in HSE06 is almost never as stable as charge +1, except in Ga-rich films with no In.", "r²SCAN": -0.75, "LAK": -0.83, "HSE06": -0.81}, {"member": "cell 4, site 132, from a later search, Ga 38 (3 O)", "note": "Its form lies over another that a wider search found at its site. Its form is of a sort that in HSE06 is almost never as stable as charge +1, except in Ga-rich films with no In.", "r²SCAN": -0.49, "LAK": -0.56, "HSE06": -0.51}, {"member": "cell 4, site 151, Ga 40 (4 O)", "note": "Its form is shallow in r²SCAN, and may ionise in a larger cell. Its form is of a sort that in HSE06 is almost never as stable as charge +1, except in Ga-rich films with no In.", "r²SCAN": -0.25, "LAK": -0.26, "HSE06": -0.29}, {"member": "cell 4, site 151, Ga 47 (4 O)", "note": "Its form is shallow in r²SCAN, and may ionise in a larger cell. Its form is of a sort that in HSE06 is almost never as stable as charge +1, except in Ga-rich films with no In.", "r²SCAN": -0.23, "LAK": -0.22, "HSE06": -0.27}, {"member": "cell 5, site 146, from a later search, Ga 42 (3 O)", "note": "Its form is shallow in r²SCAN, and may ionise in a larger cell. Its form is of a sort that in HSE06 is almost never as stable as charge +1, except in Ga-rich films with no In.", "r²SCAN": -0.7, "LAK": -0.74, "HSE06": -0.74}, {"member": "cell 5, site 92, Ga 41 (3 O)", "note": "Its form is shallow in r²SCAN, and may ionise in a larger cell. Its form leaves a lasting rearrangement of the film. Its form is of a sort that in HSE06 is almost never as stable as charge +1, except in Ga-rich films with no In.", "r²SCAN": -1.08, "LAK": -1.13, "HSE06": -1.17}, {"member": "cell 6, site 140, Ga 40 (3 O and 1 H)", "note": "Its form is shallow in r²SCAN, and may ionise in a larger cell. Its form lies over another that a wider search found at its site. Its form is of a sort that in HSE06 is almost never as stable as charge +1, except in Ga-rich films with no In.", "r²SCAN": -0.44, "LAK": -0.47, "HSE06": -0.46}, {"member": "cell 6, site 140, from a later search, Ga 40 (3 O)", "note": "Its form is of a sort that in HSE06 is almost never as stable as charge +1, except in Ga-rich films with no In.", "r²SCAN": -0.45, "LAK": -0.46, "HSE06": -0.47}, {"member": "cell 6, site 99, Ga 36 (3 O)", "note": "Its form is of a sort that in HSE06 is almost never as stable as charge +1, except in Ga-rich films with no In.", "r²SCAN": -0.29, "LAK": -0.34, "HSE06": -0.29}, {"member": "cell 8, site 126, from a later search, Ga 39 (3 O)", "note": "Its form is of a sort that in HSE06 is almost never as stable as charge +1, except in Ga-rich films with no In.", "r²SCAN": -0.51, "LAK": -0.53, "HSE06": -0.55}, {"member": "cell 8, site 126, from a later search, Ga 42 (3 O)", "note": "Its form is of a sort that in HSE06 is almost never as stable as charge +1, except in Ga-rich films with no In.", "r²SCAN": -0.55, "LAK": -0.57, "HSE06": -0.59}, {"member": "cell 8, site 147, Ga 45 (3 O)", "note": "Its form is shallow in r²SCAN, and may ionise in a larger cell. Its form lies over another that a wider search found at its site. Its form is of a sort that in HSE06 is almost never as stable as charge +1, except in Ga-rich films with no In.", "r²SCAN": -0.35, "LAK": -0.33, "HSE06": -0.36}, {"member": "cell 8, site 147, Ga 47 (4 O)", "note": "Its form is shallow in r²SCAN, and may ionise in a larger cell. Its form lies over another that a wider search found at its site. Its form is of a sort that in HSE06 is almost never as stable as charge +1, except in Ga-rich films with no In.", "r²SCAN": -0.18, "LAK": -0.14, "HSE06": -0.18}], "agreement": {"margin": 0.05, "all methods": {"on_each_member's_sign": {"agree": 20, "disagree": 0, "too_close_to_tell": 1}, "on_each_pair's_order": {"agree": 173, "disagree": 0, "too_close_to_tell": 37}}, "LAK against r²SCAN": {"on_each_member's_sign": {"agree": 20, "disagree": 0, "too_close_to_tell": 1}, "on_each_pair's_order": {"agree": 177, "disagree": 0, "too_close_to_tell": 33}, "mean_difference": -0.0262, "mean_absolute_difference_as_percent_of_the_mean_size": 7.7, "mean_absolute_difference_in_changes_between_members_as_percent_of_their_mean_size": 14.9}, "HSE06 against r²SCAN": {"on_each_member's_sign": {"agree": 20, "disagree": 0, "too_close_to_tell": 1}, "on_each_pair's_order": {"agree": 177, "disagree": 0, "too_close_to_tell": 33}, "mean_difference": -0.0305, "mean_absolute_difference_as_percent_of_the_mean_size": 7.2, "mean_absolute_difference_in_changes_between_members_as_percent_of_their_mean_size": 11.4}}}, {"quantity": "the Ga 2p shift of the nearest metal to an H on metal at charge +1, with the hole, in eV", "methods_and_checks": ["Plane-wave PAW DFT in VASP 6.6.1, with the potentials In_d, Ga_d_GW, Zn, O and H, at 450 eV, in a periodic amorphous cell of about 72 metal atoms, made self-consistent at the one k-point (¼, ¼, ¼). Each run begins with a rough one in PBEsol, which in a charged cell gives a BRMIX warning, as it starts from neutral atoms. Every run is a single point at a structure that r²SCAN relaxed in our DFT code, in a cell that a learned potential had quenched. A defect's structure is a minimum from a search about one site. It needn't be the lowest there, nor its charge the stable one. The cell has one defect for about 100 O, and a uniform background cancels any charge. Its O are matched to the perfect film's by the least movement, which also names any vacant site, and a distance from the defect is from the nearest of that site and its H. r²SCAN and LAK are meta-GGAs, and HSE06 is a screened hybrid. A shift is a core electron's binding energy, as XPS sees it, less its element's mean in the perfect cell. An initial-state shift has no hole, and is that of the depth of r²SCAN's 1s level, for the metals too. A shift with the hole comes from the cost in total energy of taking an electron from one atom's O 1s, In 3d, Ga 2p or Zn 2p shell and out of the cell, while the valence electrons relax, without spin, and the atoms and the other core electrons are held. That cost less the 1s level's depth is set against its mean over eight O, or two atoms of that metal, drawn at random from the perfect cell, and the difference is added to the initial-state shift. A defect's cell is aligned with the perfect one on the levels of the half of the atoms that lie furthest from the defect. The atoms described are any hydroxyl's O, the nearest metal to any H on metal and, where electrons are trapped, the nearby metal or pair of metals whose spheres gain most s electrons in r²SCAN. Beside an H, those must also match the metals that hold the electrons in our DFT code. If that leaves no O or no metal, the most changed one is added, which is that within 4 Å whose 1s level the defect moves most, up or down. In, Ga and Zn count as bonded to O within 2.65, 2.35 and 2.5 Å, and to H within 2.45, 2.2 and 2.25, and H to O within 1.3. An initial-state shift can have the wrong sign beside a defect: in our first 450 or so defects, r²SCAN's hole added 0.4 to 1.0 eV at a hydroxyl, and took 0.3 to 1.0 eV from a metal with trapped electrons, 0.2 ± 0.1 from a hydride's metal and 0.1 ± 0.2 from an O beside a vacancy. Beside a charged defect that was alone, with no free carriers, the shifts would be roughly 0.2 eV higher for each positive charge and lower for each negative one, which can be 100% of them, and that isn't added. The few drawn atoms leave the zero of the shifts with a hole unsure by about 0.04 eV, or 8% of a shift of 0.5 eV. In five defects' cells, a cutoff of 600 eV or four k-points moved r²SCAN's shifts by at most 0.01 eV, or 2% of their mean size. Between gases, such shifts were within about 5% of those of PySCF with all electrons, though each metal had only two or three gases. No larger cell was tried, and no second code has repeated a film. Against hydroxyls' measured O 1s shifts in eight crystalline hydroxides and oxyhydroxides, r²SCAN's were 14% (0.16 eV) off on average, mostly too small, which passes our bar of 25%. LAK's and HSE06's were 12% off. In amorphous InGaZnO₄, ZnGa₂O₄ and ZnAl₂O₄, seven separations of O 1s from a metal's line, less the same in that metal's own oxide, were 92% (0.23 eV) off in r²SCAN, which misses that bar, though the sources themselves scatter by 0.1 to 0.3 eV. The shifts of metal–metal bonds in GaSe and InSe had the right sign and were 33% too small, but are too few for a test. No shift at a vacancy or a hydride was checked."], "members": [{"member": "cell 2, site 152, Ga 43 (3 O and 1 H)", "r²SCAN": 0.31, "LAK": 0.33, "HSE06": 0.33}, {"member": "cell 3, site 140, Ga 38 (3 O and 1 H)", "r²SCAN": 0.6, "LAK": 0.59, "HSE06": 0.63}, {"member": "cell 4, site 151, Ga 47 (4 O and 1 H)", "r²SCAN": 0.47, "LAK": 0.5, "HSE06": 0.49}, {"member": "cell 5, site 146, Ga 42 (3 O and 1 H)", "r²SCAN": 0.19, "LAK": 0.19, "HSE06": 0.21}, {"member": "cell 5, site 92, Ga 41 (3 O and 1 H)", "r²SCAN": -0.08, "LAK": -0.11, "HSE06": -0.05}, {"member": "cell 6, site 140, Ga 40 (3 O and 1 H)", "r²SCAN": 0.36, "LAK": 0.37, "HSE06": 0.36}, {"member": "cell 7, site 160, Ga 42 (3 O and 1 H)", "r²SCAN": 0.2, "LAK": 0.19, "HSE06": 0.22}, {"member": "cell 8, site 126, Ga 42 (3 O and 1 H)", "r²SCAN": -0.05, "LAK": -0.02, "HSE06": -0.05}], "agreement": {"margin": 0.05, "all methods": {"on_each_member's_sign": {"agree": 6, "disagree": 0, "too_close_to_tell": 2}, "on_each_pair's_order": {"agree": 25, "disagree": 0, "too_close_to_tell": 3}}, "LAK against r²SCAN": {"on_each_member's_sign": {"agree": 7, "disagree": 0, "too_close_to_tell": 1}, "on_each_pair's_order": {"agree": 25, "disagree": 0, "too_close_to_tell": 3}, "mean_difference": 0.005, "mean_absolute_difference_as_percent_of_the_mean_size": 6.2, "mean_absolute_difference_in_changes_between_members_as_percent_of_their_mean_size": 9.0}, "HSE06 against r²SCAN": {"on_each_member's_sign": {"agree": 6, "disagree": 0, "too_close_to_tell": 2}, "on_each_pair's_order": {"agree": 25, "disagree": 0, "too_close_to_tell": 3}, "mean_difference": 0.0175, "mean_absolute_difference_as_percent_of_the_mean_size": 6.2, "mean_absolute_difference_in_changes_between_members_as_percent_of_their_mean_size": 4.5}}}, {"quantity": "the Ga 2p shift of the nearest metal to an H on metal at charge −1 (with two electrons trapped on metals), with the hole, in eV", "methods_and_checks": ["Plane-wave PAW DFT in VASP 6.6.1, with the potentials In_d, Ga_d_GW, Zn, O and H, at 450 eV, in a periodic amorphous cell of about 72 metal atoms, made self-consistent at the one k-point (¼, ¼, ¼). Each run begins with a rough one in PBEsol, which in a charged cell gives a BRMIX warning, as it starts from neutral atoms. Every run is a single point at a structure that r²SCAN relaxed in our DFT code, in a cell that a learned potential had quenched. A defect's structure is a minimum from a search about one site. It needn't be the lowest there, nor its charge the stable one. The cell has one defect for about 100 O, and a uniform background cancels any charge. Its O are matched to the perfect film's by the least movement, which also names any vacant site, and a distance from the defect is from the nearest of that site and its H. r²SCAN and LAK are meta-GGAs, and HSE06 is a screened hybrid. A shift is a core electron's binding energy, as XPS sees it, less its element's mean in the perfect cell. An initial-state shift has no hole, and is that of the depth of r²SCAN's 1s level, for the metals too. A shift with the hole comes from the cost in total energy of taking an electron from one atom's O 1s, In 3d, Ga 2p or Zn 2p shell and out of the cell, while the valence electrons relax, without spin, and the atoms and the other core electrons are held. That cost less the 1s level's depth is set against its mean over eight O, or two atoms of that metal, drawn at random from the perfect cell, and the difference is added to the initial-state shift. A defect's cell is aligned with the perfect one on the levels of the half of the atoms that lie furthest from the defect. The atoms described are any hydroxyl's O, the nearest metal to any H on metal and, where electrons are trapped, the nearby metal or pair of metals whose spheres gain most s electrons in r²SCAN. Beside an H, those must also match the metals that hold the electrons in our DFT code. If that leaves no O or no metal, the most changed one is added, which is that within 4 Å whose 1s level the defect moves most, up or down. In, Ga and Zn count as bonded to O within 2.65, 2.35 and 2.5 Å, and to H within 2.45, 2.2 and 2.25, and H to O within 1.3. An initial-state shift can have the wrong sign beside a defect: in our first 450 or so defects, r²SCAN's hole added 0.4 to 1.0 eV at a hydroxyl, and took 0.3 to 1.0 eV from a metal with trapped electrons, 0.2 ± 0.1 from a hydride's metal and 0.1 ± 0.2 from an O beside a vacancy. Beside a charged defect that was alone, with no free carriers, the shifts would be roughly 0.2 eV higher for each positive charge and lower for each negative one, which can be 100% of them, and that isn't added. The few drawn atoms leave the zero of the shifts with a hole unsure by about 0.04 eV, or 8% of a shift of 0.5 eV. In five defects' cells, a cutoff of 600 eV or four k-points moved r²SCAN's shifts by at most 0.01 eV, or 2% of their mean size. Between gases, such shifts were within about 5% of those of PySCF with all electrons, though each metal had only two or three gases. No larger cell was tried, and no second code has repeated a film. Against hydroxyls' measured O 1s shifts in eight crystalline hydroxides and oxyhydroxides, r²SCAN's were 14% (0.16 eV) off on average, mostly too small, which passes our bar of 25%. LAK's and HSE06's were 12% off. In amorphous InGaZnO₄, ZnGa₂O₄ and ZnAl₂O₄, seven separations of O 1s from a metal's line, less the same in that metal's own oxide, were 92% (0.23 eV) off in r²SCAN, which misses that bar, though the sources themselves scatter by 0.1 to 0.3 eV. The shifts of metal–metal bonds in GaSe and InSe had the right sign and were 33% too small, but are too few for a test. No shift at a vacancy or a hydride was checked."], "members": [{"member": "cell 2, site 152, Ga 49 (3 O and 1 H)", "note": "Its form is shallow in r²SCAN, and may ionise in a larger cell. Its form leaves a lasting rearrangement of the film. Its form lies over another that a wider search found at its site. Its form is of a sort that in HSE06 is almost never as stable as charge +1, except in Ga-rich films with no In.", "r²SCAN": 0.29, "LAK": 0.28, "HSE06": 0.31}, {"member": "cell 2, site 152, from a later search, Ga 43 (3 O and 1 H)", "note": "Its form is shallow in r²SCAN, and may ionise in a larger cell. Its form lies over another that a wider search found at its site. Its form is of a sort that in HSE06 is almost never as stable as charge +1, except in Ga-rich films with no In.", "r²SCAN": 0.12, "LAK": 0.11, "HSE06": 0.1}, {"member": "cell 3, site 140, Ga 38 (3 O and 1 H)", "note": "Its form is shallow in r²SCAN, and may ionise in a larger cell. Its form lies over another that a wider search found at its site. Its form is of a sort that in HSE06 is almost never as stable as charge +1, except in Ga-rich films with no In. Its form relaxes to another structure in HSE06.", "r²SCAN": 0.22, "LAK": 0.2, "HSE06": 0.21}, {"member": "cell 3, site 146, from a later search, Ga 44 (4 O and 1 H)", "note": "Its form is shallow in r²SCAN, and may ionise in a larger cell. Its form lies over another that a wider search found at its site. Its form is of a sort that in HSE06 is almost never as stable as charge +1, except in Ga-rich films with no In. Its form relaxes to another structure in HSE06.", "r²SCAN": -0.65, "LAK": -0.66, "HSE06": -0.7}, {"member": "cell 4, site 79, Ga 42 (3 O and 1 H)", "note": "Its form is shallow in r²SCAN, and may ionise in a larger cell. Its form lies over another that a wider search found at its site. Its form is of a sort that in HSE06 is almost never as stable as charge +1, except in Ga-rich films with no In.", "r²SCAN": -0.3, "LAK": -0.34, "HSE06": -0.35}, {"member": "cell 4, site 79, from a later search, Ga 42 (3 O and 1 H)", "note": "Its form is shallow in r²SCAN, and may ionise in a larger cell. Its form is of a sort that in HSE06 is almost never as stable as charge +1, except in Ga-rich films with no In.", "r²SCAN": -0.26, "LAK": -0.31, "HSE06": -0.32}, {"member": "cell 5, site 146, Ga 42 (4 O and 1 H)", "note": "Its form is shallow in r²SCAN, and may ionise in a larger cell. Its form leaves a lasting rearrangement of the film. Its form lies over another that a wider search found at its site. Its form is of a sort that in HSE06 is almost never as stable as charge +1, except in Ga-rich films with no In.", "r²SCAN": -0.45, "LAK": -0.45, "HSE06": -0.51}, {"member": "cell 7, site 160, Ga 42 (3 O and 1 H)", "note": "Its form lies over another that a wider search found at its site. Its form is of a sort that in HSE06 is almost never as stable as charge +1, except in Ga-rich films with no In. Its form relaxes to another structure in HSE06.", "r²SCAN": 0.27, "LAK": 0.26, "HSE06": 0.3}, {"member": "cell 7, site 90, Ga 39 (3 O and 1 H)", "note": "Its form is shallow in r²SCAN, and may ionise in a larger cell. Its form is of a sort that in HSE06 is almost never as stable as charge +1, except in Ga-rich films with no In.", "r²SCAN": 0.21, "LAK": 0.2, "HSE06": 0.24}, {"member": "cell 8, site 126, Ga 42 (3 O and 1 H)", "note": "Its form is shallow in r²SCAN, and may ionise in a larger cell. Its form lies over another that a wider search found at its site. Its form is of a sort that in HSE06 is almost never as stable as charge +1, except in Ga-rich films with no In.", "r²SCAN": -0.23, "LAK": -0.22, "HSE06": -0.26}], "agreement": {"margin": 0.05, "all methods": {"on_each_member's_sign": {"agree": 10, "disagree": 0}, "on_each_pair's_order": {"agree": 40, "disagree": 0, "too_close_to_tell": 5}}, "LAK against r²SCAN": {"on_each_member's_sign": {"agree": 10, "disagree": 0}, "on_each_pair's_order": {"agree": 40, "disagree": 0, "too_close_to_tell": 5}, "mean_difference": -0.015, "mean_absolute_difference_as_percent_of_the_mean_size": 5.7, "mean_absolute_difference_in_changes_between_members_as_percent_of_their_mean_size": 4.9}, "HSE06 against r²SCAN": {"on_each_member's_sign": {"agree": 10, "disagree": 0}, "on_each_pair's_order": {"agree": 40, "disagree": 0, "too_close_to_tell": 5}, "mean_difference": -0.02, "mean_absolute_difference_as_percent_of_the_mean_size": 12.0, "mean_absolute_difference_in_changes_between_members_as_percent_of_their_mean_size": 10.8}}}]}